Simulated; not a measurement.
{"material": "Ga in Co at 750 K", "family": "solutes at the grain boundaries of liners, plugs and other chip metals", "design": {"metal": "Co", "solute": "Ga", "kelvin": 750}, "subject": "A solute's segregation to high-angle grain boundaries of a metal", "method": "The DFT code: r²SCAN with PAW at 420 eV and Gaussian smearing of 0.2 eV, extrapolated to none, with spin where the host is Co, and a starting spin on solutes that may keep one. One solute lies in a crystal of 96 to 128 atoms, or at one of three high-angle boundaries in a periodic bicrystal of 80 to 112. The learned potential PET-OMat (or PET-MAD, for Ti, and for O and F in Co, Mo and W) picks up to four sites at each, and DFT relaxes them. The boundaries' widths, the harmonic vibrations and the thermal expansion come from such a potential. White and Coghlan's isotherm combines the sites. Each energy is corrected, from DFT's stress, for the strain that the cell would release if the grain could swell or the boundary widen. The boundary's stiffness is the potential's.", "check_against_measurements": {"summary": "No usable free energy of one solute was found measured in any of these metals, so the checks are on others. On fourteen pairs in Cu, Ni, Al, Pt and Nb, the change between two solutes was 0.28 eV off, against 0.46 for predicting no change, and on ten in Fe it was 0.55 against 0.35, mostly since P and S were 1.1 and 0.7 eV too strong, with nearly every large change in the right direction. The measured values were about 0.6 of ours, so the error grows with the strength. Four pairs in hcp metals were checked, which is too few for a verdict. Ca and Y in Mg (−0.37 and −0.25 eV) were near the −0.32 and −0.27 that we derived from single boundaries' profiles (Mouhib 2024, whose own value from the peak is about −0.16, and Robson 2016). Co and Cr in Zr were too strong by 1.2 and 0.5 eV, against tracer diffusion's −0.07 and 0 (Corvalán Moya 2007), and the cause is unchecked. In an as-grown Ru film, which needn't be at equilibrium, one impurity that segregates in our calculation wasn't enriched at the boundaries (Wang and co-workers). Nothing checks the deepest site or the added volume, and the clean boundaries' energies, which the reports print, failed a check against hot metals, by threefold in W and Mo.", "properties": {"free energy of segregation to the boundaries": {"bar": "unchecked", "least_change_taken_as_resolved": "0.7 eV"}}, "failed": {"a clean boundary's energy": "an error in a change of 0.60 in the logarithm, against a bar of 0.30 and 0.50 for predicting no change"}}, "limits": "Three ordered boundaries stand for a polycrystal's. The sites fill independently, so solutes neither attract nor repel one another, beyond their own images 5 to 10 Å away. Whether the solute would dissolve or precipitate isn't tested. A site is set aside if the boundary rebuilds around it and stays so without the solute. In the small cell one grain can slide about 1 Å towards a solute. Such sites are kept, and their number is rough. A solute with no preference comes out near −0.05 eV, since the sites that are counted can make several monolayers. The boundaries in Ti, hcp Co and Au include twins or other boundaries of low energy, since some that are more general rebuild in the potential. r²SCAN in the DFT code gives hcp Co a fault of −75 mJ/m², against a measured 27 (Korner 1983), and magnetises Pd, which is held nonmagnetic here. The causes are unchecked. A solute with spin starts from one state in each cell, and no lower one is sought. In test cells of non-magnetic metals, of which only Cu's had a grain boundary, other starts lowered none by more than 0.13 eV, except Co in Au (0.7 eV). At the twist boundaries of Ti and hcp Co, the k-mesh lacks some of the cell's symmetry along its long axis, which the DFT code may warn of. The effect wasn't measured.", "values": [{"property": "volume that one dissolved atom adds", "value": 2.503, "unit": "Å³"}, {"property": "free energy of segregation to the boundaries", "value": -0.217, "unit": "eV"}, {"property": "segregation energy at the deepest site that was calculated", "value": -0.391, "unit": "eV"}], "free_energy_of_segregation_eV_by_kelvin": {"400": -0.226, "500": -0.223, "600": -0.22, "700": -0.218, "800": -0.216, "900": -0.216}, "report": "Co is fcc here, with a = 3.514 Å and a bulk modulus of 210 GPa, and is ferromagnetic, with 1.95 µB an atom.\nIn the grain, Ga (in place of one Co, 12 neighbours at 2.52 Å and the next at 3.51) changes the volume by +2.50 Å³, or +23% of one Co atom's. The learned potential PET-OMat relaxed that cell, and r²SCAN relaxed it further.\nThe energy to move one Ga from the grain to each site, without vibrations, so that a negative one attracts it. The learned potential PET-OMat picked and first relaxed these sites, and r²SCAN in the DFT code relaxed them further wherever its forces asked for that. A site's number names a place in that clean boundary, and is the same for every solute in this metal. Its count can take in other sites that are nearly alike.\n  Σ5(210) tilt, clean 1.48 J/m² at 0 K:\n    -0.39 eV, counted as 7.2 sites/nm² (in place of one Co, 0.0 Å from site 3, 12 neighbours at 2.59–2.64 Å and the next at 3.50)\n    -0.18 eV, counted as 7.2 sites/nm² (in place of one Co, 0.1 Å from site 2, 11 neighbours at 2.44–2.68 Å and the next at 3.25)\n    -0.15 eV, counted as 7.2 sites/nm² (in place of one Co, 0.1 Å from site 2, 11 neighbours at 2.44–2.66 Å and the next at 3.24)\n  Σ5(310) tilt, clean 1.42 J/m² at 0 K:\n    -0.23 eV, counted as 5.1 sites/nm² (in place of one Co, 0.0 Å from site 2, 14 neighbours at 2.56–2.80 Å and the next at 3.52)\n    -0.18 eV, counted as 5.1 sites/nm² (in place of one Co, 0.1 Å from site 1, 10 neighbours at 2.40–2.54 Å and the next at 3.40)\n    -0.17 eV, counted as 10.2 sites/nm² (in place of one Co, 0.1 Å from site 3, with like sites only 2.21 Å apart, 10 neighbours at 2.28–2.64 Å and the next at 3.36)\n    +0.17 eV, counted as 5.1 sites/nm² (interstitial, 9 neighbours at 2.32–2.55 Å and the next at 2.87)\n  Σ5(100) twist, clean 1.22 J/m² at 0 K:\n    -0.26 eV, counted as 6.5 sites/nm² (in place of one Co, 0.0 Å from site 5, 12 neighbours at 2.57–2.60 Å and the next at 3.45)\n    -0.18 eV, counted as 25.9 sites/nm² (in place of one Co, 0.1 Å from site 3, 10 neighbours at 2.37–2.63 Å and the next at 3.19)\n    +0.09 eV, counted as 19.4 sites/nm² (in place of one Co, 0.0 Å from site 6, with like sites only 2.45 Å apart, 12 neighbours at 2.45–2.60 Å and the next at 3.45)\nTo the three boundaries together, at 750 K and a quarter of a monolayer, the free energy of segregation is -0.22 eV. It would be -0.25 without the vibrations and thermal expansion, which are the learned potential's, on the structures that it relaxed.", "cells": [{"cell": "clean grain", "dft_version": "0.2.0", "k_mesh": [6, 6, 6], "energy_eV": -554207.6411889852, "stress_GPa": [[0.1289, 0.0, -0.0], [0.0, 0.1289, 0.0], [-0.0, 0.0, 0.1289]], "total_site_moment_bohr_magnetons": 210.28, "start_made_by": "the ideal lattice", "start_angstrom": {"symbols": ["Co", "Co", "Co", "Co", "Co", "Co", "Co", "Co", "Co", "Co", "Co", "Co", "Co", "Co", "Co", "Co", "Co", "Co", "Co", "Co", "Co", "Co", "Co", "Co", "Co", "Co", "Co", "Co", "Co", "Co", "Co", "Co", "Co", "Co", "Co", "Co", "Co", "Co", "Co", "Co", "Co", "Co", "Co", "Co", "Co", "Co", "Co", "Co", "Co", "Co", "Co", "Co", "Co", "Co", "Co", "Co", "Co", "Co", "Co", "Co", "Co", "Co", "Co", "Co", "Co", "Co", "Co", "Co", "Co", "Co", "Co", "Co", "Co", "Co", "Co", "Co", "Co", "Co", "Co", "Co", "Co", "Co", "Co", "Co", "Co", "Co", "Co", "Co", "Co", "Co", "Co", "Co", "Co", "Co", "Co", "Co", "Co", "Co", "Co", "Co", "Co", "Co", "Co", "Co", "Co", "Co", "Co", "Co"], "cell": [[10.5414, 0.0, 0.0], [0.0, 10.5414, 0.0], [0.0, 0.0, 10.5414]], "positions": [[0.0, 0.0, 0.0], [0.0, 1.7569, 1.7569], [1.7569, 0.0, 1.7569], [1.7569, 1.7569, 0.0], [0.0, 0.0, 3.5138], [0.0, 1.7569, 5.2707], [1.7569, 0.0, 5.2707], [1.7569, 1.7569, 3.5138], [0.0, 0.0, 7.0276], [0.0, 1.7569, 8.7845], [1.7569, 0.0, 8.7845], [1.7569, 1.7569, 7.0276], [0.0, 3.5138, 0.0], [0.0, 5.2707, 1.7569], [1.7569, 3.5138, 1.7569], [1.7569, 5.2707, 0.0], [0.0, 3.5138, 3.5138], [0.0, 5.2707, 5.2707], [1.7569, 3.5138, 5.2707], [1.7569, 5.2707, 3.5138], [0.0, 3.5138, 7.0276], [0.0, 5.2707, 8.7845], [1.7569, 3.5138, 8.7845], [1.7569, 5.2707, 7.0276], [0.0, 7.0276, 0.0], [0.0, 8.7845, 1.7569], [1.7569, 7.0276, 1.7569], [1.7569, 8.7845, 0.0], [0.0, 7.0276, 3.5138], [0.0, 8.7845, 5.2707], [1.7569, 7.0276, 5.2707], [1.7569, 8.7845, 3.5138], [0.0, 7.0276, 7.0276], [0.0, 8.7845, 8.7845], [1.7569, 7.0276, 8.7845], [1.7569, 8.7845, 7.0276], [3.5138, 0.0, 0.0], [3.5138, 1.7569, 1.7569], [5.2707, 0.0, 1.7569], [5.2707, 1.7569, 0.0], [3.5138, 0.0, 3.5138], [3.5138, 1.7569, 5.2707], [5.2707, 0.0, 5.2707], [5.2707, 1.7569, 3.5138], [3.5138, 0.0, 7.0276], [3.5138, 1.7569, 8.7845], [5.2707, 0.0, 8.7845], [5.2707, 1.7569, 7.0276], [3.5138, 3.5138, 0.0], [3.5138, 5.2707, 1.7569], [5.2707, 3.5138, 1.7569], [5.2707, 5.2707, 0.0], [3.5138, 3.5138, 3.5138], [3.5138, 5.2707, 5.2707], [5.2707, 3.5138, 5.2707], [5.2707, 5.2707, 3.5138], [3.5138, 3.5138, 7.0276], [3.5138, 5.2707, 8.7845], [5.2707, 3.5138, 8.7845], [5.2707, 5.2707, 7.0276], [3.5138, 7.0276, 0.0], [3.5138, 8.7845, 1.7569], [5.2707, 7.0276, 1.7569], [5.2707, 8.7845, 0.0], [3.5138, 7.0276, 3.5138], [3.5138, 8.7845, 5.2707], [5.2707, 7.0276, 5.2707], [5.2707, 8.7845, 3.5138], [3.5138, 7.0276, 7.0276], [3.5138, 8.7845, 8.7845], [5.2707, 7.0276, 8.7845], [5.2707, 8.7845, 7.0276], [7.0276, 0.0, 0.0], [7.0276, 1.7569, 1.7569], [8.7845, 0.0, 1.7569], [8.7845, 1.7569, 0.0], [7.0276, 0.0, 3.5138], [7.0276, 1.7569, 5.2707], [8.7845, 0.0, 5.2707], [8.7845, 1.7569, 3.5138], [7.0276, 0.0, 7.0276], [7.0276, 1.7569, 8.7845], [8.7845, 0.0, 8.7845], [8.7845, 1.7569, 7.0276], [7.0276, 3.5138, 0.0], [7.0276, 5.2707, 1.7569], [8.7845, 3.5138, 1.7569], [8.7845, 5.2707, 0.0], [7.0276, 3.5138, 3.5138], [7.0276, 5.2707, 5.2707], [8.7845, 3.5138, 5.2707], [8.7845, 5.2707, 3.5138], [7.0276, 3.5138, 7.0276], [7.0276, 5.2707, 8.7845], [8.7845, 3.5138, 8.7845], [8.7845, 5.2707, 7.0276], [7.0276, 7.0276, 0.0], [7.0276, 8.7845, 1.7569], [8.7845, 7.0276, 1.7569], [8.7845, 8.7845, 0.0], [7.0276, 7.0276, 3.5138], [7.0276, 8.7845, 5.2707], [8.7845, 7.0276, 5.2707], [8.7845, 8.7845, 3.5138], [7.0276, 7.0276, 7.0276], [7.0276, 8.7845, 8.7845], [8.7845, 7.0276, 8.7845], [8.7845, 8.7845, 7.0276]]}, "relaxed_by_dft_angstrom": {"symbols": ["Co", "Co", "Co", "Co", "Co", "Co", "Co", "Co", "Co", "Co", "Co", "Co", "Co", "Co", "Co", "Co", "Co", "Co", "Co", "Co", "Co", "Co", "Co", "Co", "Co", "Co", "Co", "Co", "Co", "Co", "Co", "Co", "Co", "Co", "Co", "Co", "Co", "Co", "Co", "Co", "Co", "Co", "Co", "Co", "Co", "Co", "Co", "Co", "Co", "Co", "Co", "Co", "Co", "Co", "Co", "Co", "Co", "Co", "Co", "Co", "Co", "Co", "Co", "Co", "Co", "Co", "Co", "Co", "Co", "Co", "Co", "Co", "Co", "Co", "Co", "Co", "Co", "Co", "Co", "Co", "Co", "Co", "Co", "Co", "Co", "Co", "Co", "Co", "Co", "Co", "Co", "Co", "Co", "Co", "Co", "Co", "Co", "Co", "Co", "Co", "Co", "Co", "Co", "Co", "Co", "Co", "Co", "Co"], "cell": [[10.5414, 0.0, 0.0], [0.0, 10.5414, 0.0], [0.0, 0.0, 10.5414]], "positions": [[0.0, 0.0, 0.0], [0.0, 1.7569, 1.7569], [1.7569, 0.0, 1.7569], [1.7569, 1.7569, 0.0], [0.0, 0.0, 3.5138], [0.0, 1.7569, 5.2707], [1.7569, 0.0, 5.2707], [1.7569, 1.7569, 3.5138], [0.0, 0.0, 7.0276], [0.0, 1.7569, 8.7845], [1.7569, 0.0, 8.7845], [1.7569, 1.7569, 7.0276], [0.0, 3.5138, 0.0], [0.0, 5.2707, 1.7569], [1.7569, 3.5138, 1.7569], [1.7569, 5.2707, 0.0], [0.0, 3.5138, 3.5138], [0.0, 5.2707, 5.2707], [1.7569, 3.5138, 5.2707], [1.7569, 5.2707, 3.5138], [0.0, 3.5138, 7.0276], [0.0, 5.2707, 8.7845], [1.7569, 3.5138, 8.7845], [1.7569, 5.2707, 7.0276], [0.0, 7.0276, 0.0], [0.0, 8.7845, 1.7569], [1.7569, 7.0276, 1.7569], [1.7569, 8.7845, 0.0], [0.0, 7.0276, 3.5138], [0.0, 8.7845, 5.2707], [1.7569, 7.0276, 5.2707], [1.7569, 8.7845, 3.5138], [0.0, 7.0276, 7.0276], [0.0, 8.7845, 8.7845], [1.7569, 7.0276, 8.7845], [1.7569, 8.7845, 7.0276], [3.5138, 0.0, 0.0], [3.5138, 1.7569, 1.7569], [5.2707, 0.0, 1.7569], [5.2707, 1.7569, 0.0], [3.5138, 0.0, 3.5138], [3.5138, 1.7569, 5.2707], [5.2707, 0.0, 5.2707], [5.2707, 1.7569, 3.5138], [3.5138, 0.0, 7.0276], [3.5138, 1.7569, 8.7845], [5.2707, 0.0, 8.7845], [5.2707, 1.7569, 7.0276], [3.5138, 3.5138, 0.0], [3.5138, 5.2707, 1.7569], [5.2707, 3.5138, 1.7569], [5.2707, 5.2707, 0.0], [3.5138, 3.5138, 3.5138], [3.5138, 5.2707, 5.2707], [5.2707, 3.5138, 5.2707], [5.2707, 5.2707, 3.5138], [3.5138, 3.5138, 7.0276], [3.5138, 5.2707, 8.7845], [5.2707, 3.5138, 8.7845], [5.2707, 5.2707, 7.0276], [3.5138, 7.0276, 0.0], [3.5138, 8.7845, 1.7569], [5.2707, 7.0276, 1.7569], [5.2707, 8.7845, 0.0], [3.5138, 7.0276, 3.5138], [3.5138, 8.7845, 5.2707], [5.2707, 7.0276, 5.2707], [5.2707, 8.7845, 3.5138], [3.5138, 7.0276, 7.0276], [3.5138, 8.7845, 8.7845], [5.2707, 7.0276, 8.7845], [5.2707, 8.7845, 7.0276], [7.0276, 0.0, 0.0], [7.0276, 1.7569, 1.7569], [8.7845, 0.0, 1.7569], [8.7845, 1.7569, 0.0], [7.0276, 0.0, 3.5138], [7.0276, 1.7569, 5.2707], [8.7845, 0.0, 5.2707], [8.7845, 1.7569, 3.5138], [7.0276, 0.0, 7.0276], [7.0276, 1.7569, 8.7845], [8.7845, 0.0, 8.7845], [8.7845, 1.7569, 7.0276], [7.0276, 3.5138, 0.0], [7.0276, 5.2707, 1.7569], [8.7845, 3.5138, 1.7569], [8.7845, 5.2707, 0.0], [7.0276, 3.5138, 3.5138], [7.0276, 5.2707, 5.2707], [8.7845, 3.5138, 5.2707], [8.7845, 5.2707, 3.5138], [7.0276, 3.5138, 7.0276], [7.0276, 5.2707, 8.7845], [8.7845, 3.5138, 8.7845], [8.7845, 5.2707, 7.0276], [7.0276, 7.0276, 0.0], [7.0276, 8.7845, 1.7569], [8.7845, 7.0276, 1.7569], [8.7845, 8.7845, 0.0], [7.0276, 7.0276, 3.5138], [7.0276, 8.7845, 5.2707], [8.7845, 7.0276, 5.2707], [8.7845, 8.7845, 3.5138], [7.0276, 7.0276, 7.0276], [7.0276, 8.7845, 8.7845], [8.7845, 7.0276, 8.7845], [8.7845, 8.7845, 7.0276]]}}, {"cell": "grain with one Ga", "site": "in place of one Co, 12 neighbours at 2.52 Å and the next at 3.51", "energy_from_the_grain_eV": 0.0, "dft_version": "0.2.0", "k_mesh": [6, 6, 6], "energy_eV": -552866.468448683, "stress_GPa": [[-0.3196, -0.0, -0.0], [-0.0, -0.3196, -0.0], [-0.0, -0.0, -0.3196]], "total_site_moment_bohr_magnetons": 207.56, "start_made_by": "relaxation in the learned potential PET-OMat", "start_angstrom": {"symbols": ["Ga", "Co", "Co", "Co", "Co", "Co", "Co", "Co", "Co", "Co", "Co", "Co", "Co", "Co", "Co", "Co", "Co", "Co", "Co", "Co", "Co", "Co", "Co", "Co", "Co", "Co", "Co", "Co", "Co", "Co", "Co", "Co", "Co", "Co", "Co", "Co", "Co", "Co", "Co", "Co", "Co", "Co", "Co", "Co", "Co", "Co", "Co", "Co", "Co", "Co", "Co", "Co", "Co", "Co", "Co", "Co", "Co", "Co", "Co", "Co", "Co", "Co", "Co", "Co", "Co", "Co", "Co", "Co", "Co", "Co", "Co", "Co", "Co", "Co", "Co", "Co", "Co", "Co", "Co", "Co", "Co", "Co", "Co", "Co", "Co", "Co", "Co", "Co", "Co", "Co", "Co", "Co", "Co", "Co", "Co", "Co", "Co", "Co", "Co", "Co", "Co", "Co", "Co", "Co", "Co", "Co", "Co", "Co"], "cell": [[10.5414, 0.0, 0.0], [0.0, 10.5414, 0.0], [0.0, 0.0, 10.5414]], "positions": [[0.001141, 0.002503, 0.005775], [0.001141, 1.797621, 1.800893], [1.796259, 0.002503, 1.800893], [1.796259, 1.797621, 0.005775], [0.001141, 0.002503, 3.515595], [0.001141, 1.757792, 5.276475], [1.75643, 0.002503, 5.276475], [1.762339, 1.763701, 3.523804], [0.001141, 0.002503, 7.037355], [0.001141, 1.797621, 8.752057], [1.796259, 0.002503, 8.752057], [1.762339, 1.763701, 7.029146], [0.001141, 3.512323, 0.005775], [0.001141, 5.273203, 1.761064], [1.762339, 3.520532, 1.766973], [1.75643, 5.273203, 0.005775], [0.001141, 3.515763, 3.519035], [0.001141, 5.273203, 5.276475], [1.758175, 3.519401, 5.276475], [1.758175, 5.273203, 3.522673], [0.001141, 3.515763, 7.033915], [0.001141, 5.273203, 8.791886], [1.762339, 3.520532, 8.785977], [1.758175, 5.273203, 7.030277], [0.001141, 7.034083, 0.005775], [0.001141, 8.748785, 1.800893], [1.762339, 7.025874, 1.766973], [1.796259, 8.748785, 0.005775], [0.001141, 7.030643, 3.519035], [0.001141, 8.788614, 5.276475], [1.758175, 7.027005, 5.276475], [1.762339, 8.782705, 3.523804], [0.001141, 7.030643, 7.033915], [0.001141, 8.748785, 8.752057], [1.762339, 7.025874, 8.785977], [1.762339, 8.782705, 7.029146], [3.510961, 0.002503, 0.005775], [3.519171, 1.763701, 1.766973], [5.271841, 0.002503, 1.761064], [5.271841, 1.757792, 0.005775], [3.514401, 0.002503, 3.519035], [3.518039, 1.759537, 5.276475], [5.271841, 0.002503, 5.276475], [5.271841, 1.759537, 3.522673], [3.514401, 0.002503, 7.033915], [3.519171, 1.763701, 8.785977], [5.271841, 0.002503, 8.791886], [5.271841, 1.759537, 7.030277], [3.514401, 3.515763, 0.005775], [3.518039, 5.273203, 1.762809], [5.271841, 3.519401, 1.762809], [5.271841, 5.273203, 0.005775], [3.517423, 3.518785, 3.522057], [3.515789, 5.273203, 5.276475], [5.271841, 3.517151, 5.276475], [5.271841, 5.273203, 3.520423], [3.517423, 3.518785, 7.030894], [3.518039, 5.273203, 8.790141], [5.271841, 3.519401, 8.790141], [5.271841, 5.273203, 7.032528], [3.514401, 7.030643, 0.005775], [3.519171, 8.782705, 1.766973], [5.271841, 7.027005, 1.762809], [5.271841, 8.788614, 0.005775], [3.517423, 7.027622, 3.522057], [3.518039, 8.786869, 5.276475], [5.271841, 7.029256, 5.276475], [5.271841, 8.786869, 3.522673], [3.517423, 7.027622, 7.030894], [3.519171, 8.782705, 8.785977], [5.271841, 7.027005, 8.790141], [5.271841, 8.786869, 7.030277], [7.032721, 0.002503, 0.005775], [7.024512, 1.763701, 1.766973], [8.747423, 0.002503, 1.800893], [8.747423, 1.797621, 0.005775], [7.029281, 0.002503, 3.519035], [7.025644, 1.759537, 5.276475], [8.787252, 0.002503, 5.276475], [8.781344, 1.763701, 3.523804], [7.029281, 0.002503, 7.033915], [7.024512, 1.763701, 8.785977], [8.747423, 0.002503, 8.752057], [8.781344, 1.763701, 7.029146], [7.029281, 3.515763, 0.005775], [7.025644, 5.273203, 1.762809], [8.781344, 3.520532, 1.766973], [8.787252, 5.273203, 0.005775], [7.02626, 3.518785, 3.522057], [7.027894, 5.273203, 5.276475], [8.785508, 3.519401, 5.276475], [8.785508, 5.273203, 3.522673], [7.02626, 3.518785, 7.030894], [7.025644, 5.273203, 8.790141], [8.781344, 3.520532, 8.785977], [8.785508, 5.273203, 7.030277], [7.029281, 7.030643, 0.005775], [7.024512, 8.782705, 1.766973], [8.781344, 7.025874, 1.766973], [8.747423, 8.748785, 0.005775], [7.02626, 7.027622, 3.522057], [7.025644, 8.786869, 5.276475], [8.785508, 7.027005, 5.276475], [8.781344, 8.782705, 3.523804], [7.02626, 7.027622, 7.030894], [7.024512, 8.782705, 8.785977], [8.781344, 7.025874, 8.785977], [8.781344, 8.782705, 7.029146]]}, "relaxed_by_dft_angstrom": {"symbols": ["Ga", "Co", "Co", "Co", "Co", "Co", "Co", "Co", "Co", "Co", "Co", "Co", "Co", "Co", "Co", "Co", "Co", "Co", "Co", "Co", "Co", "Co", "Co", "Co", "Co", "Co", "Co", "Co", "Co", "Co", "Co", "Co", "Co", "Co", "Co", "Co", "Co", "Co", "Co", "Co", "Co", "Co", "Co", "Co", "Co", "Co", "Co", "Co", "Co", "Co", "Co", "Co", "Co", "Co", "Co", "Co", "Co", "Co", "Co", "Co", "Co", "Co", "Co", "Co", "Co", "Co", "Co", "Co", "Co", "Co", "Co", "Co", "Co", "Co", "Co", "Co", "Co", "Co", "Co", "Co", "Co", "Co", "Co", "Co", "Co", "Co", "Co", "Co", "Co", "Co", "Co", "Co", "Co", "Co", "Co", "Co", "Co", "Co", "Co", "Co", "Co", "Co", "Co", "Co", "Co", "Co", "Co", "Co"], "cell": [[10.5414, 0.0, 0.0], [0.0, 10.5414, 0.0], [0.0, 0.0, 10.5414]], "positions": [[0.001141, 0.002503, 0.005775], [0.001141, 1.787422, 1.790694], [1.78606, 0.002503, 1.790694], [1.78606, 1.787422, 0.005775], [0.001141, 0.002503, 3.519238], [0.001141, 1.759146, 5.276475], [1.757784, 0.002503, 5.276475], [1.763484, 1.764846, 3.524272], [0.001141, 0.002503, 7.033712], [0.001141, 1.787422, 8.762256], [1.78606, 0.002503, 8.762256], [1.763484, 1.764846, 7.028679], [0.001141, 3.515966, 0.005775], [0.001141, 5.273203, 1.762418], [1.763484, 3.521, 1.768118], [1.757784, 5.273203, 0.005775], [0.001141, 3.516159, 3.519431], [0.001141, 5.273203, 5.276475], [1.758717, 3.519172, 5.276475], [1.758717, 5.273203, 3.522444], [0.001141, 3.516159, 7.033519], [0.001141, 5.273203, 8.790532], [1.763484, 3.521, 8.784832], [1.758717, 5.273203, 7.030506], [0.001141, 7.03044, 0.005775], [0.001141, 8.758984, 1.790694], [1.763484, 7.025407, 1.768118], [1.78606, 8.758984, 0.005775], [0.001141, 7.030247, 3.519431], [0.001141, 8.78726, 5.276475], [1.758717, 7.027234, 5.276475], [1.763484, 8.78156, 3.524272], [0.001141, 7.030247, 7.033519], [0.001141, 8.758984, 8.762256], [1.763484, 7.025407, 8.784832], [1.763484, 8.78156, 7.028679], [3.514605, 0.002503, 0.005775], [3.519638, 1.764846, 1.768118], [5.271841, 0.002503, 1.762418], [5.271841, 1.759146, 0.005775], [3.514797, 0.002503, 3.519431], [3.51781, 1.760079, 5.276475], [5.271841, 0.002503, 5.276475], [5.271841, 1.760079, 3.522444], [3.514797, 0.002503, 7.033519], [3.519638, 1.764846, 8.784832], [5.271841, 0.002503, 8.790532], [5.271841, 1.760079, 7.030506], [3.514797, 3.516159, 0.005775], [3.51781, 5.273203, 1.763351], [5.271841, 3.519172, 1.763351], [5.271841, 5.273203, 0.005775], [3.51689, 3.518252, 3.521524], [3.515886, 5.273203, 5.276475], [5.271841, 3.517248, 5.276475], [5.271841, 5.273203, 3.52052], [3.51689, 3.518252, 7.031426], [3.51781, 5.273203, 8.789599], [5.271841, 3.519172, 8.789599], [5.271841, 5.273203, 7.032431], [3.514797, 7.030247, 0.005775], [3.519638, 8.78156, 1.768118], [5.271841, 7.027234, 1.763351], [5.271841, 8.78726, 0.005775], [3.51689, 7.028154, 3.521524], [3.51781, 8.786327, 5.276475], [5.271841, 7.029159, 5.276475], [5.271841, 8.786327, 3.522444], [3.51689, 7.028154, 7.031426], [3.519638, 8.78156, 8.784832], [5.271841, 7.027234, 8.789599], [5.271841, 8.786327, 7.030506], [7.029078, 0.002503, 0.005775], [7.024045, 1.764846, 1.768118], [8.757622, 0.002503, 1.790694], [8.757622, 1.787422, 0.005775], [7.028885, 0.002503, 3.519431], [7.025872, 1.760079, 5.276475], [8.785898, 0.002503, 5.276475], [8.780198, 1.764846, 3.524272], [7.028885, 0.002503, 7.033519], [7.024045, 1.764846, 8.784832], [8.757622, 0.002503, 8.762256], [8.780198, 1.764846, 7.028679], [7.028885, 3.516159, 0.005775], [7.025872, 5.273203, 1.763351], [8.780198, 3.521, 1.768118], [8.785898, 5.273203, 0.005775], [7.026792, 3.518252, 3.521524], [7.027797, 5.273203, 5.276475], [8.784965, 3.519172, 5.276475], [8.784965, 5.273203, 3.522444], [7.026792, 3.518252, 7.031426], [7.025872, 5.273203, 8.789599], [8.780198, 3.521, 8.784832], [8.784965, 5.273203, 7.030506], [7.028885, 7.030247, 0.005775], [7.024045, 8.78156, 1.768118], [8.780198, 7.025407, 1.768118], [8.757622, 8.758984, 0.005775], [7.026792, 7.028154, 3.521524], [7.025872, 8.786327, 5.276475], [8.784965, 7.027234, 5.276475], [8.780198, 8.78156, 3.524272], [7.026792, 7.028154, 7.031426], [7.024045, 8.78156, 8.784832], [8.780198, 7.025407, 8.784832], [8.780198, 8.78156, 7.028679]]}}, {"cell": "clean Σ5(210) tilt boundary", "dft_version": "0.2.0", "k_mesh": [5, 4, 2], "energy_eV": -451566.4246210194, "stress_GPa": [[1.6314, -0.0106, 0.0351], [-0.0106, 3.216, 0.0229], [0.0351, 0.0229, 0.1059]], "total_site_moment_bohr_magnetons": 171.86, "start_made_by": "relaxation in the learned potential PET-OMat", "start_angstrom": {"symbols": ["Co", "Co", "Co", "Co", "Co", "Co", "Co", "Co", "Co", "Co", "Co", "Co", "Co", "Co", "Co", "Co", "Co", "Co", "Co", "Co", "Co", "Co", "Co", "Co", "Co", "Co", "Co", "Co", "Co", "Co", "Co", "Co", "Co", "Co", "Co", "Co", "Co", "Co", "Co", "Co", "Co", "Co", "Co", "Co", "Co", "Co", "Co", "Co", "Co", "Co", "Co", "Co", "Co", "Co", "Co", "Co", "Co", "Co", "Co", "Co", "Co", "Co", "Co", "Co", "Co", "Co", "Co", "Co", "Co", "Co", "Co", "Co", "Co", "Co", "Co", "Co", "Co", "Co", "Co", "Co", "Co", "Co", "Co", "Co", "Co", "Co", "Co", "Co"], "cell": [[7.0276, 0.0, 0.0], [0.0, 7.857096, -0.0], [-1.7569, -0.78571, 17.805987]], "positions": [[1.753147, 3.133728, 14.070207], [3.510207, 4.693011, 14.590036], [1.753363, 6.259583, 15.442981], [1.753302, 3.944539, 16.295298], [3.510115, 5.486709, 17.005949], [5.267083, -0.78548, 17.817278], [1.753352, 1.585137, 0.82262], [3.510165, 3.127307, 1.533271], [3.510104, 0.812263, 2.385587], [1.75326, 2.378835, 3.238532], [3.510319, 3.938118, 3.758361], [1.752694, 5.520577, 12.975297], [1.753119, 3.137698, 11.877654], [3.509909, 4.696283, 11.354159], [3.509965, 2.325697, 10.513047], [1.753144, 3.947771, 9.649158], [1.753283, 1.571649, 8.914284], [3.510322, 3.124075, 8.17941], [1.753502, 4.74615, 7.315522], [1.753558, 2.375563, 6.474409], [3.510348, 3.934149, 5.950914], [3.510773, 1.551269, 4.853271], [3.510047, 7.062276, 14.070207], [5.267107, 0.764463, 14.590036], [3.510263, 2.331036, 15.442981], [3.510202, 0.015991, 16.295298], [5.267015, 1.558161, 17.005949], [-0.003617, 3.143068, 17.817278], [3.510252, 5.513685, 0.82262], [5.267065, 7.055855, 1.533271], [5.267004, 4.740811, 2.385587], [3.51016, 6.307383, 3.238532], [5.267219, 0.00957, 3.758361], [3.509594, 1.59203, 12.975297], [3.510019, 7.066245, 11.877654], [5.266809, 0.767735, 11.354159], [5.266865, 6.254244, 10.513047], [3.510044, 0.019223, 9.649158], [3.510183, 5.500197, 8.914284], [5.267222, 7.052623, 8.17941], [3.510402, 0.817602, 7.315522], [3.510458, 6.304111, 6.474409], [5.267248, 0.005601, 5.950914], [5.267673, 5.479817, 4.853271], [5.266947, 3.133728, 14.070207], [-0.003593, 4.693011, 14.590036], [5.267163, 6.259583, 15.442981], [5.267102, 3.944539, 16.295298], [-0.003685, 5.486709, 17.005949], [1.753283, -0.78548, 17.817278], [5.267152, 1.585137, 0.82262], [-0.003635, 3.127307, 1.533271], [-0.003696, 0.812263, 2.385587], [5.26706, 2.378835, 3.238532], [-0.003481, 3.938118, 3.758361], [5.266494, 5.520577, 12.975297], [5.266919, 3.137698, 11.877654], [-0.003891, 4.696283, 11.354159], [-0.003835, 2.325697, 10.513047], [5.266944, 3.947771, 9.649158], [5.267083, 1.571649, 8.914284], [-0.003478, 3.124075, 8.17941], [5.267302, 4.74615, 7.315522], [5.267358, 2.375563, 6.474409], [-0.003452, 3.934149, 5.950914], [-0.003027, 1.551269, 4.853271], [-0.003753, 7.062276, 14.070207], [1.753307, 0.764463, 14.590036], [-0.003537, 2.331036, 15.442981], [-0.003598, 0.015991, 16.295298], [1.753215, 1.558161, 17.005949], [3.510183, 3.143068, 17.817278], [-0.003548, 5.513685, 0.82262], [1.753265, 7.055855, 1.533271], [1.753204, 4.740811, 2.385587], [-0.00364, 6.307383, 3.238532], [1.753419, 0.00957, 3.758361], [-0.004206, 1.59203, 12.975297], [-0.003781, 7.066245, 11.877654], [1.753009, 0.767735, 11.354159], [1.753065, 6.254244, 10.513047], [-0.003756, 0.019223, 9.649158], [-0.003617, 5.500197, 8.914284], [1.753422, 7.052623, 8.17941], [-0.003398, 0.817602, 7.315522], [-0.003342, 6.304111, 6.474409], [1.753448, 0.005601, 5.950914], [1.753873, 5.479817, 4.853271]]}, "relaxed_by_dft_angstrom": {"symbols": ["Co", "Co", "Co", "Co", "Co", "Co", "Co", "Co", "Co", "Co", "Co", "Co", "Co", "Co", "Co", "Co", "Co", "Co", "Co", "Co", "Co", "Co", "Co", "Co", "Co", "Co", "Co", "Co", "Co", "Co", "Co", "Co", "Co", "Co", "Co", "Co", "Co", "Co", "Co", "Co", "Co", "Co", "Co", "Co", "Co", "Co", "Co", "Co", "Co", "Co", "Co", "Co", "Co", "Co", "Co", "Co", "Co", "Co", "Co", "Co", "Co", "Co", "Co", "Co", "Co", "Co", "Co", "Co", "Co", "Co", "Co", "Co", "Co", "Co", "Co", "Co", "Co", "Co", "Co", "Co", "Co", "Co", "Co", "Co", "Co", "Co", "Co", "Co"], "cell": [[7.0276, 0.0, 0.0], [0.0, 7.857096, 0.0], [-1.7569, -0.78571, 17.805987]], "positions": [[1.753403, 3.126752, 14.063715], [3.510309, 4.68473, 14.605615], [1.753304, 6.254845, 15.459917], [1.75337, 3.94184, 16.287407], [3.510266, 5.491234, 17.007361], [5.267083, -0.78548, 17.817278], [1.753201, 1.580612, 0.821207], [3.510097, 3.130007, 1.541161], [3.510163, 0.817001, 2.368651], [1.753158, 2.387116, 3.222953], [3.510063, 3.945094, 3.764853], [1.753025, 5.52484, 12.976732], [1.752983, 3.131037, 11.879602], [3.509924, 4.687573, 11.351225], [3.509956, 2.321942, 10.498071], [1.753191, 3.946679, 9.653115], [1.753283, 1.571649, 8.914284], [3.510276, 3.125167, 8.175454], [1.753511, 4.749904, 7.330497], [1.753543, 2.384273, 6.477343], [3.510484, 3.940809, 5.948966], [3.510442, 1.547006, 4.851836], [3.510303, 7.0553, 14.063715], [5.267209, 0.756182, 14.605615], [3.510204, 2.326297, 15.459917], [3.51027, 0.013292, 16.287407], [5.267166, 1.562686, 17.007361], [-0.003617, 3.143068, 17.817278], [3.510101, 5.50916, 0.821207], [5.266997, 7.058555, 1.541161], [5.267063, 4.745549, 2.368651], [3.510058, 6.315664, 3.222953], [5.266963, 0.016546, 3.764853], [3.509925, 1.596292, 12.976732], [3.509883, 7.059585, 11.879602], [5.266824, 0.759025, 11.351225], [5.266856, 6.25049, 10.498071], [3.510091, 0.018131, 9.653115], [3.510183, 5.500197, 8.914284], [5.267176, 7.053715, 8.175454], [3.510411, 0.821356, 7.330497], [3.510443, 6.312821, 6.477343], [5.267384, 0.012261, 5.948966], [5.267342, 5.475554, 4.851836], [5.267203, 3.126752, 14.063715], [-0.003491, 4.68473, 14.605615], [5.267104, 6.254845, 15.459917], [5.26717, 3.94184, 16.287407], [-0.003534, 5.491234, 17.007361], [1.753283, -0.78548, 17.817278], [5.267001, 1.580612, 0.821207], [-0.003703, 3.130007, 1.541161], [-0.003637, 0.817001, 2.368651], [5.266958, 2.387116, 3.222953], [-0.003737, 3.945094, 3.764853], [5.266825, 5.52484, 12.976732], [5.266783, 3.131037, 11.879602], [-0.003876, 4.687573, 11.351225], [-0.003844, 2.321942, 10.498071], [5.266991, 3.946679, 9.653115], [5.267083, 1.571649, 8.914284], [-0.003524, 3.125167, 8.175454], [5.267311, 4.749904, 7.330497], [5.267343, 2.384273, 6.477343], [-0.003316, 3.940809, 5.948966], [-0.003358, 1.547006, 4.851836], [-0.003497, 7.0553, 14.063715], [1.753409, 0.756182, 14.605615], [-0.003596, 2.326297, 15.459917], [-0.00353, 0.013292, 16.287407], [1.753366, 1.562686, 17.007361], [3.510183, 3.143068, 17.817278], [-0.003699, 5.50916, 0.821207], [1.753197, 7.058555, 1.541161], [1.753263, 4.745549, 2.368651], [-0.003742, 6.315664, 3.222953], [1.753163, 0.016546, 3.764853], [-0.003875, 1.596292, 12.976732], [-0.003917, 7.059585, 11.879602], [1.753024, 0.759025, 11.351225], [1.753056, 6.25049, 10.498071], [-0.003709, 0.018131, 9.653115], [-0.003617, 5.500197, 8.914284], [1.753376, 7.053715, 8.175454], [-0.003389, 0.821356, 7.330497], [-0.003357, 6.312821, 6.477343], [1.753584, 0.012261, 5.948966], [1.753542, 5.475554, 4.851836]]}}, {"cell": "Σ5(210) tilt boundary with one Ga", "site": "in place of one Co, 0.0 Å from site 3, 12 neighbours at 2.59–2.64 Å and the next at 3.50", "energy_from_the_grain_eV": -0.391, "dft_version": "0.2.0", "k_mesh": [5, 4, 2], "energy_eV": -450225.64167571877, "stress_GPa": [[0.9621, -0.0101, 0.0187], [-0.0101, 2.703, 0.0067], [0.0187, 0.0067, -0.4945]], "total_site_moment_bohr_magnetons": 169.07, "start_made_by": "relaxation in the learned potential PET-OMat", "start_angstrom": {"symbols": ["Co", "Co", "Co", "Co", "Co", "Co", "Co", "Co", "Co", "Co", "Co", "Co", "Co", "Co", "Co", "Co", "Co", "Co", "Co", "Co", "Co", "Co", "Co", "Co", "Co", "Co", "Co", "Co", "Co", "Co", "Co", "Co", "Co", "Co", "Co", "Co", "Co", "Co", "Co", "Co", "Co", "Co", "Co", "Co", "Co", "Co", "Co", "Co", "Co", "Co", "Co", "Co", "Co", "Co", "Co", "Co", "Co", "Co", "Co", "Co", "Co", "Co", "Co", "Co", "Co", "Co", "Co", "Co", "Co", "Co", "Co", "Co", "Co", "Co", "Co", "Co", "Co", "Ga", "Co", "Co", "Co", "Co", "Co", "Co", "Co", "Co", "Co", "Co"], "cell": [[7.0276, 0.0, 0.0], [0.0, 7.857096, 0.0], [-1.7569, -0.78571, 17.805987]], "positions": [[1.767945, 3.136801, 14.072897], [3.509474, 4.680227, 14.620956], [1.75655, 6.252387, 15.477033], [1.755941, 3.944456, 16.306338], [3.509984, 5.492366, 17.024772], [5.270783, -0.788057, 17.832118], [1.752955, 1.58064, 0.832169], [3.508344, 3.131695, 1.555268], [3.509671, 0.820087, 2.37797], [1.752407, 2.391434, 3.233214], [3.511058, 3.950466, 3.771295], [1.756098, 5.518568, 12.981942], [1.767998, 3.143042, 11.883452], [3.509307, 4.68722, 11.347327], [3.510177, 2.336717, 10.485295], [1.756512, 3.9543, 9.647594], [1.756791, 1.579116, 8.901607], [3.510638, 3.132498, 8.167818], [1.75174, 4.755165, 7.330558], [1.753301, 2.393254, 6.469588], [3.511221, 3.951131, 5.951096], [3.510886, 1.552025, 4.854489], [3.51024, 7.042061, 14.067207], [5.227707, 0.747868, 14.673412], [3.509986, 2.336427, 15.485415], [3.509966, 0.013494, 16.295523], [5.263482, 1.563065, 17.028957], [-0.004035, 3.13965, 17.824692], [3.507734, 5.508972, 0.834387], [5.266403, 7.059964, 1.550753], [5.266549, 4.749421, 2.379179], [3.510512, 6.32086, 3.234228], [5.267206, 0.021779, 3.770879], [3.509048, 1.583716, 12.980233], [3.510075, 7.052205, 11.886943], [5.230536, 0.755551, 11.291193], [5.262791, 6.253511, 10.493427], [3.510499, 0.024828, 9.654538], [3.51033, 5.508556, 8.907264], [5.272746, 7.056964, 8.172475], [3.510656, 0.825373, 7.329778], [3.509941, 6.320627, 6.477832], [5.268, 0.019734, 5.952193], [5.267848, 5.483109, 4.856237], [5.252187, 3.137972, 14.072686], [-0.003623, 4.694012, 14.626303], [5.263659, 6.252314, 15.476804], [5.264135, 3.944498, 16.306193], [-0.003754, 5.491625, 17.020646], [1.748978, -0.787723, 17.832162], [5.26667, 1.578721, 0.833604], [-0.002565, 3.131738, 1.555555], [-0.003487, 0.81992, 2.377247], [5.266985, 2.391106, 3.231291], [-0.004902, 3.951944, 3.771275], [5.263639, 5.518228, 12.981863], [5.252354, 3.143717, 11.883368], [-0.003865, 4.69961, 11.341676], [-0.003917, 2.348882, 10.462396], [5.264218, 3.954825, 9.647775], [5.264154, 1.579079, 8.90245], [-0.003235, 3.130012, 8.178502], [5.269331, 4.755511, 7.330511], [5.26706, 2.392795, 6.47047], [-0.003217, 3.94662, 5.950113], [-0.003497, 1.551464, 4.854332], [-0.003304, 7.025933, 14.075663], [1.792386, 0.747687, 14.674334], [-0.003886, 2.349048, 15.509404], [-0.003914, 0.014202, 16.295955], [1.756549, 1.563081, 17.029183], [3.509858, 3.144158, 17.837629], [-0.001958, 5.508922, 0.834506], [1.753059, 7.06026, 1.551753], [1.753202, 4.750467, 2.383362], [-0.004846, 6.321177, 3.232386], [1.752956, 0.020847, 3.771222], [-0.003464, 1.570273, 12.982701], [-0.003032, 7.030774, 11.879076], [1.788879, 0.755775, 11.289324], [1.757662, 6.253234, 10.492982], [-0.003507, 0.025044, 9.656703], [-0.003228, 5.506764, 8.913955], [1.748504, 7.057105, 8.172418], [-0.003253, 0.828484, 7.33079], [-0.003254, 6.319857, 6.478107], [1.753835, 0.020269, 5.95236], [1.753308, 5.48195, 4.855628]]}, "relaxed_by_dft_angstrom": {"symbols": ["Co", "Co", "Co", "Co", "Co", "Co", "Co", "Co", "Co", "Co", "Co", "Co", "Co", "Co", "Co", "Co", "Co", "Co", "Co", "Co", "Co", "Co", "Co", "Co", "Co", "Co", "Co", "Co", "Co", "Co", "Co", "Co", "Co", "Co", "Co", "Co", "Co", "Co", "Co", "Co", "Co", "Co", "Co", "Co", "Co", "Co", "Co", "Co", "Co", "Co", "Co", "Co", "Co", "Co", "Co", "Co", "Co", "Co", "Co", "Co", "Co", "Co", "Co", "Co", "Co", "Co", "Co", "Co", "Co", "Co", "Co", "Co", "Co", "Co", "Co", "Co", "Co", "Ga", "Co", "Co", "Co", "Co", "Co", "Co", "Co", "Co", "Co", "Co"], "cell": [[7.0276, 0.0, 0.0], [0.0, 7.857096, 0.0], [-1.7569, -0.78571, 17.805987]], "positions": [[1.782819, 3.138839, 14.074553], [3.510337, 4.692179, 14.636939], [1.749871, 6.249054, 15.473675], [1.750325, 3.940189, 16.307496], [3.509962, 5.489292, 17.020697], [5.267813, -0.787165, 17.832708], [1.753259, 1.584158, 0.833311], [3.507909, 3.132229, 1.551013], [3.510133, 0.820488, 2.381594], [1.752804, 2.391214, 3.240621], [3.509954, 3.946533, 3.769436], [1.758425, 5.516627, 12.982026], [1.778146, 3.146993, 11.884663], [3.509921, 4.700075, 11.327455], [3.509982, 2.340992, 10.478542], [1.750865, 3.949426, 9.646525], [1.756749, 1.575783, 8.905882], [3.510202, 3.13351, 8.168633], [1.754706, 4.755018, 7.330372], [1.754017, 2.391554, 6.473], [3.510068, 3.948312, 5.948052], [3.510506, 1.546882, 4.8531], [3.510231, 7.043882, 14.069763], [5.235549, 0.743749, 14.661599], [3.510125, 2.337634, 15.49326], [3.510005, 0.008443, 16.304246], [5.264735, 1.55892, 17.027694], [-0.003801, 3.139309, 17.831181], [3.509036, 5.511053, 0.834777], [5.266616, 7.059237, 1.55247], [5.267343, 4.751326, 2.385001], [3.511433, 6.319761, 3.240228], [5.26763, 0.019673, 3.769339], [3.509916, 1.587156, 12.982493], [3.510063, 7.052078, 11.885214], [5.235275, 0.75375, 11.301232], [5.270647, 6.250493, 10.49647], [3.510223, 0.021957, 9.646866], [3.510126, 5.506167, 8.912721], [5.268189, 7.057857, 8.171794], [3.510346, 0.826538, 7.327582], [3.509918, 6.320138, 6.462592], [5.269678, 0.018807, 5.950804], [5.268284, 5.478774, 4.855413], [5.237367, 3.138752, 14.074225], [-0.003674, 4.694729, 14.618851], [5.270246, 6.248969, 15.473795], [5.269922, 3.940035, 16.307276], [-0.00358, 5.4894, 17.022778], [1.752322, -0.787057, 17.832693], [5.266701, 1.582742, 0.83293], [-0.001712, 3.132847, 1.551872], [-0.004081, 0.820746, 2.380567], [5.26708, 2.391434, 3.238144], [-0.00366, 3.946551, 3.772065], [5.261612, 5.516381, 12.981827], [5.241743, 3.147003, 11.884295], [-0.003686, 4.70461, 11.345256], [-0.003697, 2.336886, 10.486765], [5.269278, 3.949542, 9.646242], [5.263772, 1.575972, 8.905304], [-0.003431, 3.127667, 8.17489], [5.265905, 4.755071, 7.329611], [5.267134, 2.391802, 6.472593], [-0.003153, 3.949344, 5.952106], [-0.003545, 1.550465, 4.851626], [-0.003791, 7.053823, 14.075921], [1.784756, 0.743518, 14.661052], [-0.00381, 2.336458, 15.479063], [-0.003667, 0.00498, 16.311737], [1.755211, 1.558999, 17.027086], [3.510117, 3.145494, 17.837371], [-0.002699, 5.511052, 0.834271], [1.753328, 7.059976, 1.551044], [1.752807, 4.75109, 2.38221], [-0.005271, 6.319831, 3.237895], [1.752248, 0.018549, 3.768367], [-0.003853, 1.596665, 12.986918], [-0.003956, 7.063131, 11.879547], [1.785006, 0.753305, 11.301842], [1.749332, 6.250705, 10.496524], [-0.00365, 0.014994, 9.637456], [-0.003581, 5.503904, 8.909889], [1.752451, 7.058043, 8.171379], [-0.003156, 0.83049, 7.330323], [-0.002823, 6.319859, 6.475497], [1.751245, 0.019778, 5.949888], [1.752412, 5.478037, 4.85418]]}}, {"cell": "Σ5(210) tilt boundary with one Ga", "site": "in place of one Co, 0.1 Å from site 2, 11 neighbours at 2.44–2.68 Å and the next at 3.25", "energy_from_the_grain_eV": -0.179, "dft_version": "0.2.0", "k_mesh": [5, 4, 2], "energy_eV": -450225.43067241437, "stress_GPa": [[1.1194, -0.0105, 0.0218], [-0.0105, 2.692, -0.0609], [0.0218, -0.0609, -0.4473]], "total_site_moment_bohr_magnetons": 168.98, "start_made_by": "relaxation in the learned potential PET-OMat", "start_angstrom": {"symbols": ["Co", "Co", "Co", "Co", "Co", "Co", "Co", "Co", "Co", "Co", "Co", "Co", "Co", "Co", "Co", "Co", "Co", "Co", "Co", "Co", "Co", "Co", "Co", "Co", "Co", "Co", "Co", "Co", "Co", "Co", "Co", "Co", "Co", "Co", "Co", "Co", "Co", "Co", "Co", "Co", "Co", "Co", "Co", "Co", "Co", "Co", "Co", "Co", "Co", "Co", "Co", "Co", "Co", "Co", "Co", "Co", "Co", "Ga", "Co", "Co", "Co", "Co", "Co", "Co", "Co", "Co", "Co", "Co", "Co", "Co", "Co", "Co", "Co", "Co", "Co", "Co", "Co", "Co", "Co", "Co", "Co", "Co", "Co", "Co", "Co", "Co", "Co", "Co"], "cell": [[7.0276, 0.0, 0.0], [0.0, 7.857096, 0.0], [-1.7569, -0.78571, 17.805987]], "positions": [[1.743483, 3.130051, 14.072587], [3.509454, 4.678946, 14.625236], [1.757982, 6.255464, 15.489706], [1.756926, 3.935577, 16.304721], [3.509663, 5.488468, 17.026575], [5.26623, -0.786318, 17.834139], [1.752995, 1.579597, 0.831473], [3.509495, 3.127752, 1.547541], [3.510032, 0.818053, 2.379327], [1.753143, 2.389406, 3.230371], [3.509906, 3.950007, 3.764506], [1.770459, 5.540177, 13.019437], [1.787397, 3.101161, 11.886582], [3.508321, 4.699603, 11.350469], [3.509965, 2.320362, 10.483186], [1.782716, 3.943513, 9.638932], [1.752274, 1.579023, 8.906907], [3.510421, 3.135024, 8.17485], [1.762684, 4.759237, 7.31996], [1.750263, 2.393428, 6.472603], [3.511469, 3.940364, 5.94334], [3.510732, 1.550246, 4.855042], [3.510035, 7.049488, 14.083907], [5.269345, 0.750354, 14.613923], [3.510104, 2.322318, 15.46112], [3.510005, 0.013963, 16.301001], [5.265569, 1.559034, 17.016595], [-0.004352, 3.138685, 17.826826], [3.509891, 5.507088, 0.83362], [5.265643, 7.058176, 1.55261], [5.268275, 4.745088, 2.374556], [3.510018, 6.318568, 3.235802], [5.268985, 0.019333, 3.770824], [3.509898, 1.594278, 12.97354], [3.51049, 7.063058, 11.897555], [5.253352, 0.761328, 11.338595], [5.24454, 6.288262, 10.484476], [3.510438, 0.012078, 9.653923], [3.510209, 5.510643, 8.900064], [5.262001, 7.062314, 8.167919], [3.510738, 0.831263, 7.330296], [3.510131, 6.323855, 6.456562], [5.270953, 0.024133, 5.950281], [5.273079, 5.479672, 4.851494], [5.276735, 3.130084, 14.072116], [-0.003675, 4.68768, 14.676217], [5.262024, 6.255304, 15.489647], [5.262961, 3.93559, 16.303549], [-0.003577, 5.489118, 17.028973], [1.753347, -0.785827, 17.833927], [5.266579, 1.579242, 0.833499], [-0.003769, 3.129143, 1.549937], [-0.003746, 0.818761, 2.377973], [5.266251, 2.389783, 3.230863], [-0.00365, 3.946456, 3.772635], [5.248413, 5.539963, 13.020465], [5.233312, 3.102388, 11.885817], [-0.003679, 4.695785, 11.368881], [-0.003329, 2.28968, 10.50677], [5.238163, 3.944067, 9.63866], [5.268987, 1.579313, 8.907485], [-0.002966, 3.138206, 8.1881], [5.258492, 4.759764, 7.320167], [5.270303, 2.392733, 6.473649], [-0.003367, 3.947762, 5.9567], [-0.00327, 1.554442, 4.855237], [-0.003446, 7.037047, 14.086261], [1.750473, 0.750543, 14.614565], [-0.00407, 2.319786, 15.470471], [-0.004241, 0.010339, 16.300023], [1.754318, 1.558467, 17.015572], [3.509932, 3.136652, 17.827648], [-0.00422, 5.507401, 0.831222], [1.75378, 7.05901, 1.554241], [1.751582, 4.745871, 2.374687], [-0.004263, 6.316653, 3.224679], [1.751354, 0.019254, 3.771017], [-0.003624, 1.575361, 12.981088], [-0.003488, 7.125939, 11.902839], [1.766041, 0.760513, 11.338116], [1.775709, 6.288377, 10.484248], [-0.003369, 0.026504, 9.646216], [-0.002825, 5.524035, 8.846216], [1.759339, 7.062437, 8.167304], [-0.003166, 0.832893, 7.332962], [-0.003073, 6.322743, 6.482793], [1.751083, 0.024886, 5.950298], [1.748144, 5.479185, 4.851487]]}, "relaxed_by_dft_angstrom": {"symbols": ["Co", "Co", "Co", "Co", "Co", "Co", "Co", "Co", "Co", "Co", "Co", "Co", "Co", "Co", "Co", "Co", "Co", "Co", "Co", "Co", "Co", "Co", "Co", "Co", "Co", "Co", "Co", "Co", "Co", "Co", "Co", "Co", "Co", "Co", "Co", "Co", "Co", "Co", "Co", "Co", "Co", "Co", "Co", "Co", "Co", "Co", "Co", "Co", "Co", "Co", "Co", "Co", "Co", "Co", "Co", "Co", "Co", "Ga", "Co", "Co", "Co", "Co", "Co", "Co", "Co", "Co", "Co", "Co", "Co", "Co", "Co", "Co", "Co", "Co", "Co", "Co", "Co", "Co", "Co", "Co", "Co", "Co", "Co", "Co", "Co", "Co", "Co", "Co"], "cell": [[7.0276, 0.0, 0.0], [0.0, 7.857096, 0.0], [-1.7569, -0.78571, 17.805987]], "positions": [[1.747419, 3.133405, 14.071163], [3.510437, 4.686833, 14.642981], [1.758359, 6.258449, 15.480076], [1.754457, 3.938054, 16.304279], [3.510131, 5.488928, 17.026789], [5.266767, -0.783543, 17.833703], [1.753149, 1.582865, 0.831686], [3.510386, 3.130919, 1.544649], [3.510243, 0.820263, 2.37963], [1.755256, 2.38994, 3.232776], [3.509654, 3.946046, 3.765739], [1.801055, 5.551757, 13.013445], [1.806096, 3.112843, 11.88134], [3.510077, 4.69831, 11.329226], [3.509939, 2.299904, 10.470691], [1.771431, 3.940892, 9.635486], [1.753186, 1.570062, 8.910243], [3.510281, 3.135838, 8.173093], [1.761927, 4.760939, 7.312578], [1.751991, 2.388262, 6.478592], [3.510473, 3.945389, 5.943791], [3.510203, 1.543572, 4.85242], [3.510203, 7.071304, 14.086219], [5.277458, 0.756855, 14.606935], [3.510027, 2.321561, 15.457779], [3.510324, 0.014782, 16.308173], [5.267222, 1.559342, 17.016338], [-0.003801, 3.142253, 17.828074], [3.50949, 5.511572, 0.832511], [5.266357, 7.060405, 1.550962], [5.267273, 4.748031, 2.37767], [3.509967, 6.319189, 3.237926], [5.268681, 0.01881, 3.768795], [3.509917, 1.590342, 12.984063], [3.509814, 7.056564, 11.892721], [5.249678, 0.756973, 11.346753], [5.253535, 6.268416, 10.485183], [3.510226, 0.006657, 9.654636], [3.510067, 5.507028, 8.888193], [5.260406, 7.061835, 8.166997], [3.510274, 0.826467, 7.331251], [3.510578, 6.326939, 6.454253], [5.277258, 0.019621, 5.948488], [5.275982, 5.477583, 4.850874], [5.273138, 3.133178, 14.071008], [-0.003566, 4.686067, 14.668855], [5.261924, 6.258364, 15.479936], [5.26584, 3.937828, 16.303796], [-0.003782, 5.490565, 17.02425], [1.753403, -0.783783, 17.833207], [5.26702, 1.583322, 0.832503], [-0.004276, 3.131268, 1.545819], [-0.004067, 0.821832, 2.381098], [5.26451, 2.389874, 3.232614], [-0.003726, 3.943276, 3.76805], [5.218882, 5.552203, 13.013069], [5.213624, 3.113075, 11.881172], [-0.003704, 4.676713, 11.417448], [-0.003812, 2.299357, 10.515885], [5.248834, 3.941019, 9.635408], [5.267112, 1.570154, 8.909975], [-0.003478, 3.133961, 8.179471], [5.258895, 4.761072, 7.312641], [5.269004, 2.388441, 6.478437], [-0.003359, 3.948478, 5.953751], [-0.003328, 1.561751, 4.854747], [-0.00352, 7.039778, 14.083272], [1.742962, 0.756598, 14.606785], [-0.003478, 2.327009, 15.469316], [-0.003742, 0.012838, 16.302449], [1.753046, 1.55915, 17.015795], [3.510187, 3.139804, 17.825917], [-0.00331, 5.511584, 0.83082], [1.753665, 7.060115, 1.55155], [1.752572, 4.748437, 2.378525], [-0.003883, 6.31887, 3.228678], [1.75122, 0.01892, 3.768533], [-0.0039, 1.593608, 12.98329], [-0.004066, 7.107739, 11.900865], [1.770285, 0.757059, 11.346766], [1.766385, 6.268883, 10.48528], [-0.003674, 0.024817, 9.650864], [-0.003457, 5.510971, 8.873996], [1.760155, 7.061887, 8.166945], [-0.003384, 0.830421, 7.337058], [-0.003351, 6.3194, 6.490004], [1.743518, 0.01933, 5.948262], [1.744696, 5.477764, 4.850914]]}}, {"cell": "Σ5(210) tilt boundary with one Ga", "site": "in place of one Co, 0.1 Å from site 2, 11 neighbours at 2.44–2.66 Å and the next at 3.24", "energy_from_the_grain_eV": -0.148, "dft_version": "0.2.0", "k_mesh": [5, 4, 2], "energy_eV": -450225.39911907923, "stress_GPa": [[1.1418, -0.0096, 0.0208], [-0.0096, 2.6944, 0.0778], [0.0208, 0.0778, -0.4991]], "total_site_moment_bohr_magnetons": 169.03, "start_made_by": "relaxation in the learned potential PET-OMat", "start_angstrom": {"symbols": ["Co", "Co", "Co", "Co", "Co", "Co", "Co", "Co", "Co", "Co", "Co", "Co", "Co", "Co", "Co", "Co", "Co", "Co", "Co", "Co", "Co", "Co", "Co", "Ga", "Co", "Co", "Co", "Co", "Co", "Co", "Co", "Co", "Co", "Co", "Co", "Co", "Co", "Co", "Co", "Co", "Co", "Co", "Co", "Co", "Co", "Co", "Co", "Co", "Co", "Co", "Co", "Co", "Co", "Co", "Co", "Co", "Co", "Co", "Co", "Co", "Co", "Co", "Co", "Co", "Co", "Co", "Co", "Co", "Co", "Co", "Co", "Co", "Co", "Co", "Co", "Co", "Co", "Co", "Co", "Co", "Co", "Co", "Co", "Co", "Co", "Co", "Co", "Co"], "cell": [[7.0276, 0.0, 0.0], [0.0, 7.857096, 0.0], [-1.7569, -0.78571, 17.805987]], "positions": [[1.753101, 3.124677, 14.061351], [3.495911, 4.681203, 14.629404], [1.753291, 6.244668, 15.490621], [1.753392, 3.926262, 16.302071], [3.513386, 5.490797, 17.026395], [5.266818, -0.784984, 17.819135], [1.756954, 1.580885, 0.841946], [3.509952, 3.131761, 1.558988], [3.510328, 0.816899, 2.382568], [1.751834, 2.390766, 3.235529], [3.510074, 3.950583, 3.774536], [1.751686, 5.519848, 12.990547], [1.752235, 3.130233, 11.873668], [3.512575, 4.685777, 11.355726], [3.504156, 2.329136, 10.481147], [1.753842, 3.953628, 9.652493], [1.753608, 1.578481, 8.904126], [3.510378, 3.13288, 8.171067], [1.753892, 4.757356, 7.332977], [1.753089, 2.393914, 6.472245], [3.510883, 3.951365, 5.953982], [3.509947, 1.551538, 4.85651], [3.470717, 7.021304, 14.068469], [5.266578, 0.757686, 14.574902], [3.49155, 2.355067, 15.485842], [3.484073, 0.002012, 16.314173], [5.26723, 1.574731, 17.074608], [-0.001103, 3.143968, 17.837941], [3.509943, 5.512005, 0.833657], [5.271431, 7.058395, 1.55506], [5.267358, 4.747687, 2.382347], [3.5101, 6.319741, 3.232213], [5.268043, 0.020492, 3.774249], [3.486537, 1.610955, 12.941132], [3.518794, 7.066343, 11.882892], [5.266558, 0.766953, 11.290304], [5.266398, 6.250793, 10.500121], [3.506724, 0.02002, 9.648029], [3.509395, 5.504467, 8.917772], [5.267302, 7.057944, 8.179041], [3.510694, 0.829048, 7.330727], [3.510091, 6.320892, 6.480605], [5.267775, 0.019119, 5.955776], [5.267244, 5.483213, 4.858954], [5.267407, 3.192151, 14.052678], [0.010264, 4.680549, 14.631543], [5.266902, 6.219585, 15.458261], [5.266537, 3.944439, 16.306419], [-0.006855, 5.490362, 17.026143], [1.752956, -0.784825, 17.82897], [5.26299, 1.580765, 0.842096], [-0.003755, 3.130632, 1.553728], [-0.003822, 0.817528, 2.376576], [5.267789, 2.390802, 3.236469], [-0.003605, 3.949602, 3.777256], [5.268259, 5.503388, 12.982479], [5.268181, 3.114462, 11.869469], [-0.00701, 4.68671, 11.351297], [0.00199, 2.328399, 10.480357], [5.266703, 3.950952, 9.654163], [5.267118, 1.579223, 8.904336], [-0.003197, 3.13321, 8.171468], [5.266866, 4.757964, 7.33422], [5.267086, 2.394269, 6.468808], [-0.003182, 3.952545, 5.955062], [-0.002526, 1.551133, 4.855921], [0.036328, 7.021024, 14.068668], [1.752425, 0.763542, 14.623249], [0.014399, 2.354442, 15.485989], [0.021879, 0.001955, 16.314258], [1.753141, 1.562989, 17.030101], [3.507096, 3.143537, 17.837746], [-0.003947, 5.508792, 0.83416], [1.748444, 7.058238, 1.554711], [1.752731, 4.748066, 2.382602], [-0.004169, 6.318855, 3.23154], [1.752409, 0.020021, 3.77382], [0.019697, 1.609277, 12.941194], [-0.012385, 7.065868, 11.882575], [1.75259, 0.758295, 11.336253], [1.753509, 6.252659, 10.507924], [2.7e-05, 0.019548, 9.648049], [-0.00255, 5.504518, 8.917532], [1.753724, 7.05575, 8.177686], [-0.003488, 0.829516, 7.330891], [-0.0036, 6.321194, 6.481331], [1.753837, 0.019675, 5.955671], [1.753902, 5.483339, 4.85868]]}, "relaxed_by_dft_angstrom": {"symbols": ["Co", "Co", "Co", "Co", "Co", "Co", "Co", "Co", "Co", "Co", "Co", "Co", "Co", "Co", "Co", "Co", "Co", "Co", "Co", "Co", "Co", "Co", "Co", "Ga", "Co", "Co", "Co", "Co", "Co", "Co", "Co", "Co", "Co", "Co", "Co", "Co", "Co", "Co", "Co", "Co", "Co", "Co", "Co", "Co", "Co", "Co", "Co", "Co", "Co", "Co", "Co", "Co", "Co", "Co", "Co", "Co", "Co", "Co", "Co", "Co", "Co", "Co", "Co", "Co", "Co", "Co", "Co", "Co", "Co", "Co", "Co", "Co", "Co", "Co", "Co", "Co", "Co", "Co", "Co", "Co", "Co", "Co", "Co", "Co", "Co", "Co", "Co", "Co"], "cell": [[7.0276, 0.0, 0.0], [0.0, 7.857096, 0.0], [-1.7569, -0.78571, 17.805987]], "positions": [[1.753218, 3.125673, 14.066031], [3.496674, 4.676368, 14.622311], [1.753294, 6.227187, 15.502677], [1.753276, 3.922418, 16.301848], [3.513295, 5.479064, 17.026273], [5.267073, -0.790356, 17.827973], [1.757495, 1.580782, 0.845627], [3.510139, 3.130951, 1.557406], [3.509922, 0.817488, 2.386531], [1.750823, 2.38899, 3.235709], [3.509941, 3.945487, 3.773511], [1.752895, 5.518504, 12.983657], [1.753001, 3.150944, 11.871516], [3.519018, 4.696609, 11.357472], [3.50398, 2.334289, 10.487469], [1.753067, 3.956237, 9.647176], [1.753126, 1.579445, 8.905162], [3.510254, 3.135617, 8.170765], [1.753511, 4.760927, 7.330848], [1.753373, 2.394923, 6.472365], [3.510643, 3.952553, 5.953224], [3.509875, 1.550817, 4.858331], [3.452655, 7.028045, 14.073609], [5.266987, 0.734933, 14.525617], [3.498274, 2.337081, 15.482841], [3.492562, -0.000435, 16.316435], [5.267044, 1.56211, 17.054388], [-0.001101, 3.140991, 17.839021], [3.510044, 5.509871, 0.831299], [5.269845, 7.057638, 1.552059], [5.268629, 4.745739, 2.384224], [3.509872, 6.318381, 3.240554], [5.268623, 0.015582, 3.77489], [3.464964, 1.62531, 12.946555], [3.51974, 7.073862, 11.885198], [5.266812, 0.769483, 11.290282], [5.26678, 6.256683, 10.499952], [3.507715, 0.022385, 9.648312], [3.50931, 5.506863, 8.91702], [5.2674, 7.061228, 8.178736], [3.511299, 0.830929, 7.33235], [3.510231, 6.322392, 6.479053], [5.266531, 0.021149, 5.95588], [5.266314, 5.479525, 4.858885], [5.26714, 3.170572, 14.052142], [0.009983, 4.6766, 14.622918], [5.267077, 6.225278, 15.45397], [5.267102, 3.93852, 16.30411], [-0.00682, 5.479256, 17.026457], [1.753086, -0.782131, 17.83374], [5.26259, 1.580709, 0.845658], [-0.003844, 3.127798, 1.550984], [-0.003688, 0.816261, 2.378545], [5.269169, 2.388872, 3.236145], [-0.003642, 3.943471, 3.776779], [5.266947, 5.525648, 12.985131], [5.266728, 3.124912, 11.871024], [-0.01299, 4.696626, 11.357153], [0.002133, 2.334038, 10.488044], [5.266998, 3.953189, 9.650419], [5.267237, 1.582173, 8.907649], [-0.003603, 3.135362, 8.171117], [5.26711, 4.761373, 7.331844], [5.26758, 2.39496, 6.469671], [-0.003673, 3.95411, 5.954669], [-0.002929, 1.549279, 4.860554], [0.053945, 7.028293, 14.073512], [1.753462, 0.763409, 14.628779], [0.008179, 2.336963, 15.482799], [0.01402, -0.000366, 16.316318], [1.753237, 1.558905, 17.036324], [3.507546, 3.140991, 17.838997], [-0.003708, 5.505924, 0.832868], [1.750172, 7.05781, 1.552294], [1.751525, 4.745758, 2.384159], [-0.003716, 6.315563, 3.23528], [1.751345, 0.015913, 3.77554], [0.041159, 1.625413, 12.946586], [-0.013784, 7.073744, 11.884969], [1.752987, 0.766889, 11.327789], [1.753105, 6.254551, 10.513016], [-0.001379, 0.022374, 9.648206], [-0.002836, 5.50693, 8.916626], [1.753149, 7.058345, 8.179497], [-0.004279, 0.830967, 7.331223], [-0.003101, 6.323933, 6.477412], [1.754377, 0.021211, 5.957065], [1.75434, 5.480392, 4.85917]]}}, {"cell": "clean Σ5(310) tilt boundary", "dft_version": "0.2.0", "k_mesh": [5, 4, 2], "energy_eV": -492618.604804432, "stress_GPa": [[0.0488, 0.0481, -0.0132], [0.0481, 1.1617, 0.0395], [-0.0132, 0.0395, 0.5342]], "total_site_moment_bohr_magnetons": 187.54, "start_made_by": "relaxation in the learned potential PET-OMat", "start_angstrom": {"symbols": ["Co", "Co", "Co", "Co", "Co", "Co", "Co", "Co", "Co", "Co", "Co", "Co", "Co", "Co", "Co", "Co", "Co", "Co", "Co", "Co", "Co", "Co", "Co", "Co", "Co", "Co", "Co", "Co", "Co", "Co", "Co", "Co", "Co", "Co", "Co", "Co", "Co", "Co", "Co", "Co", "Co", "Co", "Co", "Co", "Co", "Co", "Co", "Co", "Co", "Co", "Co", "Co", "Co", "Co", "Co", "Co", "Co", "Co", "Co", "Co", "Co", "Co", "Co", "Co", "Co", "Co", "Co", "Co", "Co", "Co", "Co", "Co", "Co", "Co", "Co", "Co", "Co", "Co", "Co", "Co", "Co", "Co", "Co", "Co", "Co", "Co", "Co", "Co", "Co", "Co", "Co", "Co", "Co", "Co", "Co", "Co"], "cell": [[3.5138, 5.555806, 0.0], [-7.0276, 5.555806, 0.0], [0.0, 1.111161, 18.178242]], "positions": [[-2.636704, 10.810594, 14.196378], [-0.879789, 6.961, 14.578898], [-2.636742, 8.63243, 15.111154], [-4.393464, 4.709042, 15.663759], [-6.150515, 6.427801, 16.287619], [-0.879741, 8.071929, 16.793511], [-2.636578, 9.732866, 17.362056], [-4.393451, 5.840292, 17.896879], [-2.637217, 6.413641, 0.308053], [-0.88029, 8.076872, 0.842876], [-2.637127, 9.737809, 1.411421], [-0.880153, 5.826131, 1.917313], [-2.637203, 7.544891, 2.541173], [-0.880126, 9.177308, 3.093778], [-6.150879, 5.292933, 3.626034], [-0.880163, 6.999144, 4.008554], [-2.636998, 7.456499, 13.091003], [-0.879883, 9.191153, 13.092301], [-2.636728, 10.813626, 11.986656], [-0.880039, 6.962441, 11.600728], [-2.63668, 8.631593, 11.071899], [-4.393859, 4.705992, 10.527777], [-2.637061, 6.431985, 9.886999], [-0.880114, 8.075699, 9.394376], [-2.636754, 9.734039, 8.810556], [-4.393606, 5.821948, 8.317933], [-2.636809, 7.547941, 7.677155], [-0.880188, 9.178145, 7.133033], [-6.150629, 5.291491, 6.604204], [-0.88014, 6.996112, 6.218275], [-2.636985, 8.618585, 5.112631], [-4.39367, 4.797433, 5.113929], [0.877096, 5.254789, 14.196378], [-4.393589, 6.961, 14.578898], [0.877058, 3.076624, 15.111154], [-4.393464, 10.264847, 15.663759], [0.877085, 6.427801, 16.287619], [-4.393541, 8.071929, 16.793511], [0.877222, 4.177061, 17.362056], [2.634149, 5.840292, 17.896879], [-6.151017, 6.413641, 0.308053], [-4.39409, 8.076872, 0.842876], [0.876673, 4.182003, 1.411421], [-4.393953, 5.826131, 1.917313], [0.876597, 1.989085, 2.541173], [-4.393926, 9.177308, 3.093778], [0.876721, 5.292933, 3.626034], [-4.393963, 6.999144, 4.008554], [-6.150798, 7.456499, 13.091003], [-4.393683, 9.191153, 13.092301], [0.877072, 5.257821, 11.986656], [-4.393839, 6.962441, 11.600728], [0.87712, 3.075787, 11.071899], [-4.393859, 10.261798, 10.527777], [-6.150861, 6.431985, 9.886999], [-4.393914, 8.075699, 9.394376], [0.877046, 4.178233, 8.810556], [2.633994, 5.821948, 8.317933], [0.876991, 1.992135, 7.677155], [-4.393988, 9.178145, 7.133033], [0.876971, 5.291491, 6.604204], [-4.39394, 6.996112, 6.218275], [0.876815, 3.062779, 5.112631], [2.63393, 4.797433, 5.113929], [-2.636704, 5.254789, 14.196378], [2.634011, 6.961, 14.578898], [-2.636742, 3.076624, 15.111154], [-0.879664, 4.709042, 15.663759], [-2.636715, 6.427801, 16.287619], [-0.879741, 2.516124, 16.793511], [-2.636578, 4.177061, 17.362056], [-0.879651, 5.840292, 17.896879], [0.876583, 6.413641, 0.308053], [-0.88029, 2.521066, 0.842876], [-2.637127, 4.182003, 1.411421], [2.633647, 5.826131, 1.917313], [0.876597, 7.544891, 2.541173], [-0.880126, 3.621503, 3.093778], [-2.637079, 5.292933, 3.626034], [-0.880163, 1.443338, 4.008554], [0.876802, 7.456499, 13.091003], [-0.879883, 3.635347, 13.092301], [-2.636728, 5.257821, 11.986656], [2.633761, 6.962441, 11.600728], [-2.63668, 3.075787, 11.071899], [-0.880059, 4.705992, 10.527777], [0.876739, 6.431985, 9.886999], [-0.880114, 2.519893, 9.394376], [-2.636754, 4.178233, 8.810556], [-0.879806, 5.821948, 8.317933], [0.876991, 7.547941, 7.677155], [-0.880188, 3.62234, 7.133033], [-2.636829, 5.291491, 6.604204], [-0.88014, 1.440306, 6.218275], [-2.636985, 3.062779, 5.112631], [-0.87987, 4.797433, 5.113929]]}, "relaxed_by_dft_angstrom": {"symbols": ["Co", "Co", "Co", "Co", "Co", "Co", "Co", "Co", "Co", "Co", "Co", "Co", "Co", "Co", "Co", "Co", "Co", "Co", "Co", "Co", "Co", "Co", "Co", "Co", "Co", "Co", "Co", "Co", "Co", "Co", "Co", "Co", "Co", "Co", "Co", "Co", "Co", "Co", "Co", "Co", "Co", "Co", "Co", "Co", "Co", "Co", "Co", "Co", "Co", "Co", "Co", "Co", "Co", "Co", "Co", "Co", "Co", "Co", "Co", "Co", "Co", "Co", "Co", "Co", "Co", "Co", "Co", "Co", "Co", "Co", "Co", "Co", "Co", "Co", "Co", "Co", "Co", "Co", "Co", "Co", "Co", "Co", "Co", "Co", "Co", "Co", "Co", "Co", "Co", "Co", "Co", "Co", "Co", "Co", "Co", "Co"], "cell": [[3.5138, 5.555806, 0.0], [-7.0276, 5.555806, 0.0], [0.0, 1.111161, 18.178242]], "positions": [[-2.636446, 10.809522, 14.195969], [-0.879503, 6.940236, 14.581838], [-2.636291, 8.62345, 15.123669], [-4.393398, 4.700156, 15.673595], [-6.150312, 6.422511, 16.290955], [-0.879608, 8.066246, 16.784538], [-2.636683, 9.733011, 17.356532], [-4.393758, 5.841734, 17.901857], [-2.63691, 6.412199, 0.303075], [-0.880185, 8.076727, 0.8484], [-2.63726, 9.743492, 1.420394], [-0.880355, 5.831422, 1.913977], [-2.63727, 7.553777, 2.531337], [-0.880577, 9.186288, 3.081263], [-6.151165, 5.313697, 3.623094], [-0.880422, 7.000217, 4.008963], [-2.636435, 7.434305, 13.09108], [-0.879287, 9.23445, 13.08801], [-2.636367, 10.818494, 11.985196], [-0.879501, 6.948737, 11.59576], [-2.636293, 8.628003, 11.05985], [-4.393476, 4.69969, 10.51775], [-2.636699, 6.430099, 9.886192], [-0.87992, 8.073597, 9.393431], [-2.636948, 9.736141, 8.811501], [-4.393969, 5.823833, 8.31874], [-2.637192, 7.554242, 7.687182], [-0.880575, 9.181736, 7.145081], [-6.151167, 5.305195, 6.609172], [-0.8805, 6.991244, 6.219736], [-2.637581, 8.575288, 5.116922], [-4.394232, 4.819628, 5.113852], [0.877354, 5.253716, 14.195969], [-4.393303, 6.940236, 14.581838], [0.877509, 3.067644, 15.123669], [-4.393398, 10.255962, 15.673595], [0.877288, 6.422511, 16.290955], [-4.393408, 8.066246, 16.784538], [0.877117, 4.177205, 17.356532], [2.633842, 5.841734, 17.901857], [-6.15071, 6.412199, 0.303075], [-4.393985, 8.076727, 0.8484], [0.87654, 4.187686, 1.420394], [-4.394155, 5.831422, 1.913977], [0.87653, 1.997971, 2.531337], [-4.394377, 9.186288, 3.081263], [0.876435, 5.313697, 3.623094], [-4.394222, 7.000217, 4.008963], [-6.150235, 7.434305, 13.09108], [-4.393087, 9.23445, 13.08801], [0.877433, 5.262688, 11.985196], [-4.393301, 6.948737, 11.59576], [0.877507, 3.072197, 11.05985], [-4.393476, 10.255496, 10.51775], [-6.150499, 6.430099, 9.886192], [-4.39372, 8.073597, 9.393431], [0.876852, 4.180335, 8.811501], [2.633631, 5.823833, 8.31874], [0.876608, 1.998436, 7.687182], [-4.394375, 9.181736, 7.145081], [0.876433, 5.305195, 6.609172], [-4.3943, 6.991244, 6.219736], [0.876219, 3.019482, 5.116922], [2.633368, 4.819628, 5.113852], [-2.636446, 5.253716, 14.195969], [2.634297, 6.940236, 14.581838], [-2.636291, 3.067644, 15.123669], [-0.879598, 4.700156, 15.673595], [-2.636512, 6.422511, 16.290955], [-0.879608, 2.51044, 16.784538], [-2.636683, 4.177205, 17.356532], [-0.879958, 5.841734, 17.901857], [0.87689, 6.412199, 0.303075], [-0.880185, 2.520921, 0.8484], [-2.63726, 4.187686, 1.420394], [2.633445, 5.831422, 1.913977], [0.87653, 7.553777, 2.531337], [-0.880577, 3.630482, 3.081263], [-2.637365, 5.313697, 3.623094], [-0.880422, 1.444411, 4.008963], [0.877365, 7.434305, 13.09108], [-0.879287, 3.678644, 13.08801], [-2.636367, 5.262688, 11.985196], [2.634299, 6.948737, 11.59576], [-2.636293, 3.072197, 11.05985], [-0.879676, 4.69969, 10.51775], [0.877101, 6.430099, 9.886192], [-0.87992, 2.517791, 9.393431], [-2.636948, 4.180335, 8.811501], [-0.880169, 5.823833, 8.31874], [0.876608, 7.554242, 7.687182], [-0.880575, 3.62593, 7.145081], [-2.637367, 5.305195, 6.609172], [-0.8805, 1.435438, 6.219736], [-2.637581, 3.019482, 5.116922], [-0.880432, 4.819628, 5.113852]]}}, {"cell": "Σ5(310) tilt boundary with one Ga", "site": "in place of one Co, 0.0 Å from site 2, 14 neighbours at 2.56–2.80 Å and the next at 3.52", "energy_from_the_grain_eV": -0.231, "dft_version": "0.2.0", "k_mesh": [5, 4, 2], "energy_eV": -491277.66259682045, "stress_GPa": [[-0.5012, 0.0442, -0.0204], [0.0442, 0.6195, 0.014], [-0.0204, 0.014, 0.0041]], "total_site_moment_bohr_magnetons": 184.94, "start_made_by": "relaxation in the learned potential PET-OMat", "start_angstrom": {"symbols": ["Co", "Co", "Co", "Co", "Co", "Co", "Co", "Co", "Co", "Co", "Co", "Co", "Co", "Co", "Co", "Co", "Co", "Co", "Co", "Co", "Co", "Co", "Co", "Co", "Co", "Co", "Co", "Co", "Co", "Co", "Co", "Co", "Co", "Co", "Co", "Co", "Co", "Co", "Co", "Co", "Co", "Co", "Co", "Co", "Co", "Co", "Co", "Co", "Co", "Co", "Co", "Co", "Co", "Co", "Co", "Co", "Co", "Co", "Co", "Co", "Co", "Co", "Co", "Co", "Co", "Co", "Co", "Co", "Co", "Co", "Co", "Co", "Co", "Co", "Co", "Co", "Co", "Co", "Co", "Co", "Co", "Ga", "Co", "Co", "Co", "Co", "Co", "Co", "Co", "Co", "Co", "Co", "Co", "Co", "Co", "Co"], "cell": [[3.5138, 5.555806, 0.0], [-7.0276, 5.555806, 0.0], [0.0, 1.111161, 18.178242]], "positions": [[-2.629626, 10.806363, 14.201131], [-0.878611, 6.937335, 14.588053], [-2.636265, 8.623293, 15.131315], [-4.401673, 4.704025, 15.696821], [-6.143433, 6.418959, 16.307623], [-0.877605, 8.066041, 16.790224], [-2.636875, 9.730739, 17.371399], [-4.394246, 5.844818, 17.917531], [-2.63605, 6.411597, 0.31642], [-0.880996, 8.077359, 0.85904], [-2.63615, 9.746296, 1.430303], [-0.879803, 5.835367, 1.923884], [-2.636927, 7.558362, 2.53925], [-0.879657, 9.190752, 3.087545], [-6.15101, 5.31907, 3.629059], [-0.879449, 7.005411, 4.012933], [-2.633113, 7.441668, 13.095575], [-0.881064, 9.224997, 13.091951], [-2.629413, 10.815472, 11.990819], [-0.878247, 6.947785, 11.597973], [-2.636076, 8.62857, 11.061595], [-4.401304, 4.704713, 10.505416], [-2.640693, 6.436947, 9.884935], [-0.877919, 8.07533, 9.397312], [-2.635954, 9.736609, 8.807131], [-4.393645, 5.828295, 8.312875], [-2.635486, 7.556397, 7.683545], [-0.880192, 9.18409, 7.144114], [-6.150521, 5.310367, 6.607785], [-0.877565, 6.994871, 6.22068], [-2.636575, 8.579722, 5.118552], [-4.394353, 4.824417, 5.116528], [0.899873, 5.26552, 14.207563], [-4.393764, 6.937029, 14.581511], [0.906053, 3.067897, 15.153035], [-4.381731, 10.263221, 15.692787], [0.87753, 6.420529, 16.313169], [-4.39628, 8.065866, 16.791224], [0.882753, 4.180446, 17.374549], [2.637771, 5.846698, 17.916081], [-6.150159, 6.415366, 0.314351], [-4.392008, 8.078439, 0.858972], [0.877471, 4.191677, 1.429416], [-4.393309, 5.835178, 1.92344], [0.877304, 2.003194, 2.538763], [-4.393479, 9.191079, 3.087758], [0.877046, 5.319082, 3.629061], [-4.393661, 7.0054, 4.013118], [-6.172094, 7.430061, 13.095133], [-4.392625, 9.222174, 13.091815], [0.901111, 5.275463, 11.985068], [-4.393855, 6.946876, 11.604419], [0.905437, 3.073944, 11.039294], [-4.381616, 10.263811, 10.508998], [-6.143093, 6.428316, 9.880233], [-4.395678, 8.075357, 9.395916], [0.883228, 4.186324, 8.803912], [2.638747, 5.830566, 8.314996], [0.877909, 2.004036, 7.686324], [-4.391336, 9.185563, 7.144724], [0.876959, 5.311114, 6.608534], [-4.393115, 6.99674, 6.220731], [0.877438, 3.023869, 5.119018], [2.633597, 4.825465, 5.116749], [-2.662364, 5.263178, 14.20763], [2.635598, 6.913302, 14.61976], [-2.661488, 3.063807, 15.156084], [-0.880404, 4.724818, 15.716952], [-2.641055, 6.428115, 16.302753], [-0.876537, 2.516389, 16.791345], [-2.640786, 4.181322, 17.375529], [-0.881723, 5.841857, 17.911437], [0.878122, 6.415158, 0.313873], [-0.879691, 2.522937, 0.858102], [-2.636425, 4.190256, 1.431174], [2.634482, 5.835184, 1.92357], [0.877359, 7.558171, 2.539319], [-0.87927, 3.635214, 3.086566], [-2.637113, 5.318982, 3.630136], [-0.879067, 1.450201, 4.013382], [0.896562, 7.442138, 13.095603], [-0.877258, 3.781062, 13.092322], [-2.661512, 5.27282, 11.984431], [2.635543, 6.923695, 11.565696], [-2.660263, 3.070025, 11.036792], [-0.8796, 4.724657, 10.487368], [0.877327, 6.429721, 9.874874], [-0.876333, 2.525875, 9.39542], [-2.640191, 4.186808, 8.803026], [-0.882065, 5.825745, 8.31896], [0.877972, 7.559352, 7.687176], [-0.879164, 3.630344, 7.145045], [-2.636793, 5.310349, 6.60554], [-0.878973, 1.441188, 6.221443], [-2.636684, 3.023827, 5.118067], [-0.879163, 4.823979, 5.116156]]}, "relaxed_by_dft_angstrom": {"symbols": ["Co", "Co", "Co", "Co", "Co", "Co", "Co", "Co", "Co", "Co", "Co", "Co", "Co", "Co", "Co", "Co", "Co", "Co", "Co", "Co", "Co", "Co", "Co", "Co", "Co", "Co", "Co", "Co", "Co", "Co", "Co", "Co", "Co", "Co", "Co", "Co", "Co", "Co", "Co", "Co", "Co", "Co", "Co", "Co", "Co", "Co", "Co", "Co", "Co", "Co", "Co", "Co", "Co", "Co", "Co", "Co", "Co", "Co", "Co", "Co", "Co", "Co", "Co", "Co", "Co", "Co", "Co", "Co", "Co", "Co", "Co", "Co", "Co", "Co", "Co", "Co", "Co", "Co", "Co", "Co", "Co", "Ga", "Co", "Co", "Co", "Co", "Co", "Co", "Co", "Co", "Co", "Co", "Co", "Co", "Co", "Co"], "cell": [[3.5138, 5.555806, 0.0], [-7.0276, 5.555806, 0.0], [0.0, 1.111161, 18.178242]], "positions": [[-2.627488, 10.807846, 14.206211], [-0.885233, 6.941861, 14.59514], [-2.635692, 8.627092, 15.133278], [-4.399153, 4.701647, 15.693183], [-6.144916, 6.42239, 16.304686], [-0.881066, 8.066677, 16.795756], [-2.636134, 9.732798, 17.37333], [-4.393642, 5.846037, 17.915856], [-2.635494, 6.41226, 0.315871], [-0.880378, 8.078577, 0.860943], [-2.636659, 9.746863, 1.431047], [-0.879496, 5.834801, 1.92232], [-2.636567, 7.557323, 2.540818], [-0.880852, 9.190302, 3.089476], [-6.151513, 5.317956, 3.629134], [-0.878611, 7.004984, 4.012535], [-2.641147, 7.451677, 13.096193], [-0.89418, 9.235485, 13.091888], [-2.627162, 10.815107, 11.985028], [-0.88562, 6.948798, 11.593092], [-2.635847, 8.630296, 11.05897], [-4.39952, 4.700763, 10.506643], [-2.638184, 6.430133, 9.882237], [-0.880343, 8.074445, 9.392622], [-2.636019, 9.736657, 8.804338], [-4.393925, 5.829774, 8.313685], [-2.634326, 7.554406, 7.683194], [-0.87969, 9.186362, 7.141228], [-6.151328, 5.309476, 6.608944], [-0.876942, 6.998384, 6.221163], [-2.636952, 8.579718, 5.116038], [-4.394703, 4.829107, 5.116039], [0.903037, 5.262317, 14.203439], [-4.384833, 6.945175, 14.598175], [0.905873, 3.071539, 15.147173], [-4.383241, 10.268648, 15.686795], [0.877499, 6.420498, 16.3032], [-4.391633, 8.070554, 16.798684], [0.884467, 4.181103, 17.370353], [2.637255, 5.848417, 17.912034], [-6.149726, 6.416416, 0.312693], [-4.392194, 8.079773, 0.86097], [0.87767, 4.190679, 1.429082], [-4.393215, 5.835134, 1.923299], [0.876909, 2.002717, 2.540327], [-4.393045, 9.190032, 3.089583], [0.87837, 5.316173, 3.627201], [-4.394341, 7.005833, 4.013328], [-6.126416, 7.407008, 13.095838], [-4.380564, 9.241631, 13.092939], [0.901625, 5.269663, 11.987534], [-4.384626, 6.952416, 11.589854], [0.906328, 3.074802, 11.045146], [-4.383291, 10.267916, 10.514059], [-6.145093, 6.429321, 9.883275], [-4.393198, 8.078125, 9.389539], [0.882934, 4.18545, 8.80677], [2.637188, 5.831264, 8.318829], [0.875992, 2.003004, 7.687475], [-4.393561, 9.186173, 7.143211], [0.877389, 5.308248, 6.611358], [-4.394008, 6.998929, 6.222406], [0.875996, 3.023064, 5.120486], [2.633035, 4.827247, 5.116885], [-2.666858, 5.2636, 14.202161], [2.634943, 6.94037, 14.598708], [-2.661637, 3.067337, 15.151121], [-0.879997, 4.719419, 15.70821], [-2.638303, 6.422271, 16.304679], [-0.876887, 2.514657, 16.797512], [-2.641335, 4.180178, 17.373658], [-0.880045, 5.840811, 17.909841], [0.877134, 6.413478, 0.310435], [-0.878893, 2.523357, 0.856564], [-2.636224, 4.189738, 1.431071], [2.634044, 5.835254, 1.921536], [0.87798, 7.55787, 2.539434], [-0.879281, 3.634852, 3.08974], [-2.636396, 5.316943, 3.62885], [-0.879927, 1.449377, 4.013075], [0.859153, 7.431303, 13.09613], [-0.874447, 3.7205, 13.093322], [-2.666562, 5.271209, 11.987995], [2.634888, 6.945972, 11.590005], [-2.662425, 3.070322, 11.040772], [-0.880679, 4.717773, 10.491409], [0.876711, 6.427106, 9.884241], [-0.877347, 2.520758, 9.390768], [-2.641339, 4.18514, 8.802637], [-0.880786, 5.82417, 8.3188], [0.876781, 7.556106, 7.691257], [-0.880224, 3.629966, 7.146186], [-2.635434, 5.309183, 6.605967], [-0.882134, 1.44139, 6.222496], [-2.63611, 3.02511, 5.117708], [-0.877194, 4.82802, 5.116396]]}}, {"cell": "Σ5(310) tilt boundary with one Ga", "site": "in place of one Co, 0.1 Å from site 1, 10 neighbours at 2.40–2.54 Å and the next at 3.40", "energy_from_the_grain_eV": -0.182, "dft_version": "0.2.0", "k_mesh": [5, 4, 2], "energy_eV": -491277.6093671068, "stress_GPa": [[-0.377, 0.0508, -0.0149], [0.0508, 0.6692, 0.0133], [-0.0149, 0.0133, -0.2516]], "total_site_moment_bohr_magnetons": 184.77, "start_made_by": "relaxation in the learned potential PET-OMat", "start_angstrom": {"symbols": ["Co", "Co", "Co", "Co", "Co", "Co", "Co", "Co", "Co", "Co", "Co", "Co", "Co", "Co", "Co", "Co", "Co", "Co", "Co", "Co", "Co", "Co", "Co", "Co", "Co", "Co", "Co", "Co", "Co", "Co", "Co", "Co", "Co", "Co", "Co", "Co", "Co", "Co", "Co", "Co", "Co", "Co", "Co", "Co", "Co", "Co", "Co", "Co", "Co", "Co", "Co", "Co", "Co", "Co", "Co", "Co", "Co", "Co", "Co", "Co", "Co", "Co", "Co", "Co", "Co", "Co", "Co", "Co", "Co", "Co", "Co", "Co", "Co", "Co", "Co", "Co", "Co", "Co", "Co", "Co", "Ga", "Co", "Co", "Co", "Co", "Co", "Co", "Co", "Co", "Co", "Co", "Co", "Co", "Co", "Co", "Co"], "cell": [[3.5138, 5.555806, 0.0], [-7.0276, 5.555806, 0.0], [0.0, 1.111161, 18.178242]], "positions": [[-2.650927, 10.815013, 14.20346], [-0.899577, 6.921541, 14.652285], [-2.640879, 8.622751, 15.128548], [-4.405249, 4.706412, 15.68512], [-6.147676, 6.42638, 16.300903], [-0.8886, 8.067977, 16.806383], [-2.636594, 9.733437, 17.370516], [-4.39292, 5.839063, 17.922513], [-2.640971, 6.40926, 0.314707], [-0.881288, 8.078141, 0.864446], [-2.63601, 9.744925, 1.430545], [-0.88054, 5.832913, 1.922924], [-2.637508, 7.556125, 2.539191], [-0.881496, 9.189054, 3.089703], [-6.152925, 5.319233, 3.628338], [-0.879902, 7.004419, 4.013909], [-2.601811, 7.417082, 13.095414], [-0.957137, 9.311642, 13.09224], [-2.650636, 10.825571, 11.987854], [-0.899084, 6.931523, 11.533094], [-2.640845, 8.629031, 11.065018], [-4.40476, 4.70784, 10.517214], [-2.639397, 6.430074, 9.897514], [-0.889771, 8.078165, 9.380626], [-2.635513, 9.739901, 8.808517], [-4.392854, 5.823821, 8.30776], [-2.640131, 7.555218, 7.685525], [-0.88106, 9.184811, 7.138047], [-6.150317, 5.31027, 6.608225], [-0.87907, 6.994047, 6.222636], [-2.637099, 8.578989, 5.119673], [-4.397259, 4.825244, 5.114059], [0.898601, 5.248349, 14.208808], [-4.394987, 6.936419, 14.561997], [0.891418, 3.081228, 15.126368], [-4.386378, 10.257573, 15.697701], [0.878651, 6.410385, 16.319148], [-4.390308, 8.058561, 16.790477], [0.880738, 4.174309, 17.371901], [2.638462, 5.844214, 17.91816], [-6.144325, 6.412243, 0.31839], [-4.391732, 8.076828, 0.85792], [0.878779, 4.191107, 1.428227], [-4.393709, 5.833361, 1.925361], [0.877779, 2.003307, 2.539426], [-4.393198, 9.190843, 3.087798], [0.878443, 5.319162, 3.627342], [-4.393873, 7.005588, 4.01274], [-6.186925, 7.435256, 13.095061], [-4.383672, 9.212275, 13.092927], [0.89864, 5.257192, 11.983114], [-4.394465, 6.945782, 11.624531], [0.892689, 3.086982, 11.066021], [-4.38619, 10.259722, 10.504129], [-6.146743, 6.437031, 9.886156], [-4.390073, 8.069381, 9.397384], [0.88205, 4.181539, 8.806602], [2.640341, 5.829061, 8.313318], [0.883322, 2.003283, 7.681632], [-4.39008, 9.185313, 7.145924], [0.877844, 5.310729, 6.611217], [-4.392489, 6.996728, 6.219123], [0.87796, 3.023908, 5.119029], [2.633173, 4.825301, 5.117336], [-2.638826, 5.231915, 14.201603], [2.657178, 6.943142, 14.660909], [-2.64129, 3.081772, 15.2302], [-0.871038, 4.697196, 15.683958], [-2.638658, 6.420109, 16.28998], [-0.871798, 2.513647, 16.812758], [-2.638937, 4.181137, 17.373174], [-0.883997, 5.841104, 17.915289], [0.87689, 6.415239, 0.316655], [-0.879761, 2.525994, 0.864797], [-2.638069, 4.192483, 1.439414], [2.635379, 5.835913, 1.923178], [0.877156, 7.558106, 2.541302], [-0.877882, 3.634415, 3.088653], [-2.636908, 5.318118, 3.63244], [-0.878689, 1.449656, 4.014371], [0.879248, 7.502497, 13.094206], [-0.810964, 3.766932, 13.092051], [-2.636489, 5.241524, 11.989836], [2.65673, 6.954441, 11.524227], [-2.641304, 3.088461, 10.96069], [-0.870142, 4.699008, 10.51637], [0.879065, 6.421727, 9.868956], [-0.870431, 2.525003, 9.373898], [-2.638941, 4.187043, 8.803835], [-0.884652, 5.825383, 8.31636], [0.877045, 7.560076, 7.684745], [-0.87949, 3.632979, 7.138099], [-2.638084, 5.313522, 6.595634], [-0.878171, 1.441728, 6.222137], [-2.637038, 3.024364, 5.119316], [-0.8761, 4.825344, 5.114306]]}, "relaxed_by_dft_angstrom": {"symbols": ["Co", "Co", "Co", "Co", "Co", "Co", "Co", "Co", "Co", "Co", "Co", "Co", "Co", "Co", "Co", "Co", "Co", "Co", "Co", "Co", "Co", "Co", "Co", "Co", "Co", "Co", "Co", "Co", "Co", "Co", "Co", "Co", "Co", "Co", "Co", "Co", "Co", "Co", "Co", "Co", "Co", "Co", "Co", "Co", "Co", "Co", "Co", "Co", "Co", "Co", "Co", "Co", "Co", "Co", "Co", "Co", "Co", "Co", "Co", "Co", "Co", "Co", "Co", "Co", "Co", "Co", "Co", "Co", "Co", "Co", "Co", "Co", "Co", "Co", "Co", "Co", "Co", "Co", "Co", "Co", "Ga", "Co", "Co", "Co", "Co", "Co", "Co", "Co", "Co", "Co", "Co", "Co", "Co", "Co", "Co", "Co"], "cell": [[3.5138, 5.555806, 0.0], [-7.0276, 5.555806, 0.0], [0.0, 1.111161, 18.178242]], "positions": [[-2.638619, 10.825752, 14.204023], [-0.898962, 6.916202, 14.642901], [-2.635733, 8.62922, 15.125488], [-4.402005, 4.710233, 15.695727], [-6.148467, 6.428836, 16.30499], [-0.890099, 8.069936, 16.808244], [-2.637359, 9.733379, 17.370595], [-4.394246, 5.840468, 17.919023], [-2.640184, 6.411629, 0.316666], [-0.881717, 8.078945, 0.862967], [-2.635407, 9.746186, 1.432467], [-0.879681, 5.834139, 1.922766], [-2.636636, 7.55674, 2.54163], [-0.881645, 9.18934, 3.090976], [-6.15263, 5.31855, 3.630278], [-0.880498, 7.004422, 4.014522], [-2.621393, 7.406118, 13.095618], [-0.945178, 9.272678, 13.093883], [-2.640978, 10.834418, 11.986797], [-0.899492, 6.923676, 11.544906], [-2.63664, 8.632791, 11.067325], [-4.403025, 4.708899, 10.507375], [-2.639827, 6.429368, 9.88672], [-0.893035, 8.077651, 9.378621], [-2.637139, 9.737538, 8.806812], [-4.393981, 5.822984, 8.308833], [-2.63961, 7.553017, 7.680479], [-0.882408, 9.186689, 7.138119], [-6.14964, 5.309637, 6.606736], [-0.875817, 6.996954, 6.223369], [-2.637125, 8.579678, 5.117931], [-4.39588, 4.828148, 5.113289], [0.892788, 5.251251, 14.2038], [-4.392163, 6.947377, 14.584273], [0.887508, 3.086022, 15.128952], [-4.383208, 10.259151, 15.694401], [0.879502, 6.408316, 16.314668], [-4.390302, 8.066284, 16.793994], [0.882456, 4.177383, 17.372724], [2.638417, 5.844569, 17.917215], [-6.14514, 6.414669, 0.317925], [-4.391285, 8.078168, 0.862341], [0.878742, 4.190653, 1.430831], [-4.393746, 5.833891, 1.926172], [0.878309, 2.002521, 2.541865], [-4.393637, 9.190958, 3.090245], [0.878806, 5.318599, 3.626912], [-4.392918, 7.005986, 4.012458], [-6.160014, 7.44474, 13.09613], [-4.367158, 9.233487, 13.092868], [0.894139, 5.260189, 11.984178], [-4.392423, 6.953053, 11.60482], [0.888945, 3.089975, 11.065338], [-4.382668, 10.25804, 10.504699], [-6.146604, 6.436599, 9.881761], [-4.390253, 8.073266, 9.393271], [0.882306, 4.182355, 8.80637], [2.638971, 5.827413, 8.313138], [0.880895, 2.00329, 7.67993], [-4.390372, 9.185195, 7.14133], [0.878424, 5.308248, 6.611015], [-4.395037, 6.998033, 6.21924], [0.877283, 3.024455, 5.117269], [2.632921, 4.827763, 5.117182], [-2.645946, 5.234802, 14.202913], [2.655074, 6.940546, 14.645006], [-2.642425, 3.077346, 15.211199], [-0.877885, 4.699533, 15.695201], [-2.638219, 6.422593, 16.30052], [-0.869614, 2.515539, 16.811458], [-2.638351, 4.180279, 17.37725], [-0.881338, 5.840961, 17.914636], [0.877165, 6.414949, 0.314846], [-0.878492, 2.525156, 0.863557], [-2.638832, 4.191276, 1.436046], [2.6348, 5.836595, 1.922898], [0.876694, 7.559094, 2.54241], [-0.877738, 3.635199, 3.090222], [-2.635659, 5.316704, 3.630965], [-0.879282, 1.450663, 4.013339], [0.873643, 7.500564, 13.094556], [-0.835235, 3.725711, 13.093083], [-2.644887, 5.243819, 11.989034], [2.655733, 6.948651, 11.542354], [-2.642863, 3.082249, 10.978466], [-0.877717, 4.69757, 10.50703], [0.87882, 6.418256, 9.871551], [-0.867373, 2.523627, 9.376265], [-2.639187, 4.183796, 8.801791], [-0.882805, 5.822819, 8.315399], [0.877366, 7.559687, 7.685143], [-0.880095, 3.632041, 7.139023], [-2.638101, 5.309653, 6.601161], [-0.882108, 1.44298, 6.22153], [-2.636923, 3.026211, 5.113973], [-0.875677, 4.827823, 5.115303]]}}, {"cell": "Σ5(310) tilt boundary with one Ga", "site": "in place of one Co, 0.1 Å from site 3, with like sites only 2.21 Å apart, 10 neighbours at 2.28–2.64 Å and the next at 3.36", "energy_from_the_grain_eV": -0.168, "dft_version": "0.2.0", "k_mesh": [5, 4, 2], "energy_eV": -491277.59445957124, "stress_GPa": [[-0.4624, 0.0533, -0.0235], [0.0533, 0.615, 0.0812], [-0.0235, 0.0812, -0.2876]], "total_site_moment_bohr_magnetons": 184.84, "start_made_by": "relaxation in the learned potential PET-OMat", "start_angstrom": {"symbols": ["Co", "Co", "Co", "Co", "Co", "Co", "Co", "Co", "Co", "Co", "Co", "Co", "Co", "Co", "Co", "Co", "Co", "Co", "Co", "Co", "Co", "Co", "Co", "Co", "Co", "Co", "Co", "Co", "Co", "Co", "Co", "Co", "Co", "Co", "Co", "Co", "Co", "Co", "Co", "Co", "Co", "Co", "Co", "Co", "Co", "Co", "Co", "Co", "Co", "Co", "Co", "Co", "Co", "Co", "Co", "Co", "Co", "Co", "Co", "Co", "Co", "Co", "Co", "Co", "Ga", "Co", "Co", "Co", "Co", "Co", "Co", "Co", "Co", "Co", "Co", "Co", "Co", "Co", "Co", "Co", "Co", "Co", "Co", "Co", "Co", "Co", "Co", "Co", "Co", "Co", "Co", "Co", "Co", "Co", "Co", "Co"], "cell": [[3.5138, 5.555806, 0.0], [-7.0276, 5.555806, 0.0], [0.0, 1.111161, 18.178242]], "positions": [[-2.612665, 10.809293, 14.201628], [-0.854709, 6.974615, 14.606355], [-2.629927, 8.62553, 15.128976], [-4.432124, 4.695277, 15.757548], [-6.158309, 6.42028, 16.307203], [-0.878924, 8.058846, 16.808317], [-2.640456, 9.728584, 17.366167], [-4.399011, 5.845925, 17.922366], [-2.639298, 6.407797, 0.314933], [-0.882093, 8.077805, 0.862995], [-2.638073, 9.74259, 1.433798], [-0.879594, 5.836458, 1.92824], [-2.636151, 7.561225, 2.549688], [-0.878, 9.190699, 3.090989], [-6.151643, 5.318013, 3.629947], [-0.875573, 7.006247, 4.014138], [-2.644481, 7.415698, 13.091757], [-0.902699, 9.202477, 13.041783], [-2.63143, 10.826447, 11.986953], [-0.875631, 6.962943, 11.575921], [-2.6366, 8.632655, 11.067492], [-4.403557, 4.703933, 10.504626], [-2.635018, 6.448454, 9.857342], [-0.877983, 8.084943, 9.385586], [-2.640283, 9.742088, 8.808204], [-4.39765, 5.83304, 8.311182], [-2.635915, 7.57146, 7.668955], [-0.875909, 9.19268, 7.143992], [-6.152618, 5.312023, 6.608633], [-0.873474, 7.00227, 6.220167], [-2.636668, 8.58074, 5.117542], [-4.394422, 4.828315, 5.117106], [0.860245, 5.255675, 14.202796], [-4.422713, 6.979228, 14.614602], [0.87208, 3.064486, 15.123514], [-4.39166, 10.252218, 15.666886], [0.888452, 6.418909, 16.307764], [-4.396669, 8.068216, 16.801407], [0.88, 4.169055, 17.368771], [2.634594, 5.832741, 17.917952], [-6.150324, 6.411211, 0.320323], [-4.392487, 8.072475, 0.874171], [0.879524, 4.188286, 1.432185], [-4.393408, 5.832911, 1.930272], [0.87529, 2.002003, 2.541398], [-4.395044, 9.191104, 3.091376], [0.876866, 5.319326, 3.629473], [-4.396037, 7.005984, 4.01416], [-6.139676, 7.434545, 13.081642], [-4.388461, 9.244621, 13.088604], [0.875677, 5.274261, 11.989838], [-4.395389, 6.964232, 11.567952], [0.875823, 3.083846, 11.053163], [-4.393, 10.261189, 10.521204], [-6.153403, 6.437114, 9.882382], [-4.394113, 8.085719, 9.383092], [0.880558, 4.190209, 8.805953], [2.634554, 5.830628, 8.317403], [0.875765, 2.007495, 7.686969], [-4.396591, 9.190616, 7.140208], [0.878023, 5.316581, 6.606007], [-4.39816, 6.999652, 6.220686], [0.877479, 3.026904, 5.119555], [2.633777, 4.8295, 5.116139], [-2.640684, 5.215394, 14.189155], [2.640495, 6.929677, 14.576184], [-2.631064, 3.007182, 15.185342], [-0.840378, 4.703826, 15.756473], [-2.636872, 6.436138, 16.340039], [-0.873753, 2.50478, 16.798723], [-2.634802, 4.180326, 17.379581], [-0.873499, 5.843072, 17.924965], [0.881682, 6.413685, 0.317994], [-0.87786, 2.521804, 0.860484], [-2.636395, 4.18979, 1.433621], [2.634566, 5.832424, 1.924914], [0.878821, 7.558497, 2.539355], [-0.879309, 3.63611, 3.089522], [-2.636064, 5.320488, 3.632251], [-0.880392, 1.450908, 4.014967], [0.877155, 7.44276, 13.092538], [-0.857787, 3.64859, 13.049956], [-2.635939, 5.294244, 11.902174], [2.633918, 6.954204, 11.591794], [-2.630536, 3.080065, 11.058959], [-0.867178, 4.707601, 10.503977], [0.881341, 6.438403, 9.883711], [-0.878096, 2.526411, 9.390606], [-2.633971, 4.190886, 8.809063], [-0.874478, 5.83488, 8.309713], [0.880068, 7.565367, 7.687529], [-0.878705, 3.635982, 7.145465], [-2.635942, 5.318215, 6.607445], [-0.878493, 1.444604, 6.222721], [-2.63637, 3.028401, 5.12033], [-0.87919, 4.827808, 5.11758]]}, "relaxed_by_dft_angstrom": {"symbols": ["Co", "Co", "Co", "Co", "Co", "Co", "Co", "Co", "Co", "Co", "Co", "Co", "Co", "Co", "Co", "Co", "Co", "Co", "Co", "Co", "Co", "Co", "Co", "Co", "Co", "Co", "Co", "Co", "Co", "Co", "Co", "Co", "Co", "Co", "Co", "Co", "Co", "Co", "Co", "Co", "Co", "Co", "Co", "Co", "Co", "Co", "Co", "Co", "Co", "Co", "Co", "Co", "Co", "Co", "Co", "Co", "Co", "Co", "Co", "Co", "Co", "Co", "Co", "Co", "Ga", "Co", "Co", "Co", "Co", "Co", "Co", "Co", "Co", "Co", "Co", "Co", "Co", "Co", "Co", "Co", "Co", "Co", "Co", "Co", "Co", "Co", "Co", "Co", "Co", "Co", "Co", "Co", "Co", "Co", "Co", "Co"], "cell": [[3.5138, 5.555806, 0.0], [-7.0276, 5.555806, 0.0], [0.0, 1.111161, 18.178242]], "positions": [[-2.609787, 10.81771, 14.203931], [-0.858499, 6.979781, 14.602118], [-2.629868, 8.633741, 15.125619], [-4.424707, 4.69864, 15.746428], [-6.158684, 6.424058, 16.311952], [-0.877817, 8.056965, 16.81347], [-2.63945, 9.724035, 17.368697], [-4.400064, 5.845943, 17.923957], [-2.640318, 6.407079, 0.312239], [-0.881418, 8.077246, 0.862532], [-2.637063, 9.741641, 1.437139], [-0.879371, 5.83375, 1.926627], [-2.638391, 7.556212, 2.545617], [-0.881254, 9.189116, 3.093214], [-6.150452, 5.315458, 3.631768], [-0.879199, 7.005299, 4.0142], [-2.649304, 7.397317, 13.094812], [-0.936486, 9.208727, 13.023421], [-2.641816, 10.82754, 11.983814], [-0.867236, 6.966424, 11.578858], [-2.643253, 8.627709, 11.072442], [-4.411912, 4.705841, 10.509496], [-2.637301, 6.448345, 9.867885], [-0.882878, 8.083123, 9.388926], [-2.641143, 9.740207, 8.805841], [-4.396827, 5.830307, 8.312193], [-2.636757, 7.565189, 7.67419], [-0.878686, 9.191875, 7.14525], [-6.151229, 5.31093, 6.608141], [-0.875503, 7.002849, 6.220745], [-2.637465, 8.58197, 5.115538], [-4.392658, 4.827991, 5.118771], [0.862737, 5.269983, 14.206046], [-4.417139, 6.983859, 14.617068], [0.878899, 3.069579, 15.123112], [-4.388423, 10.25337, 15.674878], [0.88865, 6.416693, 16.315764], [-4.399283, 8.070774, 16.804583], [0.881043, 4.170891, 17.370474], [2.637354, 5.834971, 17.916194], [-6.148299, 6.412862, 0.32006], [-4.392653, 8.075127, 0.87135], [0.87896, 4.185971, 1.433171], [-4.394333, 5.832037, 1.928987], [0.878983, 2.000954, 2.547786], [-4.393699, 9.189126, 3.094995], [0.87707, 5.316236, 3.62911], [-4.392481, 7.002952, 4.01661], [-6.143254, 7.429874, 13.083535], [-4.386832, 9.255864, 13.085469], [0.882372, 5.281509, 11.990356], [-4.403306, 6.963573, 11.573326], [0.881521, 3.084032, 11.055979], [-4.393847, 10.265445, 10.50713], [-6.152859, 6.437916, 9.876868], [-4.394061, 8.082904, 9.384507], [0.881163, 4.187961, 8.802806], [2.635303, 5.831815, 8.311877], [0.875618, 2.006523, 7.682933], [-4.395186, 9.189858, 7.138275], [0.876477, 5.31539, 6.608217], [-4.397942, 6.999644, 6.222403], [0.875836, 3.02634, 5.116267], [2.632492, 4.832347, 5.117586], [-2.645231, 5.196723, 14.184825], [2.640404, 6.929535, 14.584941], [-2.634158, 3.014031, 15.187121], [-0.847278, 4.708085, 15.739058], [-2.635597, 6.430773, 16.31835], [-0.871999, 2.506263, 16.804014], [-2.634583, 4.181297, 17.386373], [-0.874038, 5.844421, 17.924902], [0.880983, 6.41209, 0.318387], [-0.87687, 2.522053, 0.863895], [-2.636766, 4.187416, 1.432149], [2.63534, 5.82934, 1.926923], [0.877882, 7.558642, 2.544153], [-0.878052, 3.634709, 3.093279], [-2.635979, 5.314348, 3.629405], [-0.880693, 1.449548, 4.013393], [0.885569, 7.461986, 13.093861], [-0.823864, 3.654691, 13.055423], [-2.634106, 5.273746, 11.903366], [2.635081, 6.956391, 11.584097], [-2.631367, 3.076111, 11.054616], [-0.859244, 4.713178, 10.507513], [0.881869, 6.438, 9.87839], [-0.874977, 2.527957, 9.388509], [-2.635341, 4.189628, 8.809289], [-0.877132, 5.833886, 8.312059], [0.878478, 7.564331, 7.686922], [-0.880488, 3.636524, 7.144479], [-2.635344, 5.31488, 6.610064], [-0.880758, 1.447036, 6.221427], [-2.635745, 3.026512, 5.118876], [-0.879108, 4.829284, 5.117897]]}}, {"cell": "Σ5(310) tilt boundary with one Ga", "site": "interstitial, 9 neighbours at 2.32–2.55 Å and the next at 2.87", "energy_from_the_grain_eV": 0.174, "dft_version": "0.2.0", "k_mesh": [5, 4, 2], "energy_eV": -496408.7189440155, "stress_GPa": [[-2.574, 0.0049, -0.0346], [0.0049, -1.6872, 0.0905], [-0.0346, 0.0905, -2.1398]], "total_site_moment_bohr_magnetons": 186.18, "start_made_by": "relaxation in the learned potential PET-OMat", "start_angstrom": {"symbols": ["Co", "Co", "Co", "Co", "Co", "Co", "Co", "Co", "Co", "Co", "Co", "Co", "Co", "Co", "Co", "Co", "Co", "Co", "Co", "Co", "Co", "Co", "Co", "Co", "Co", "Co", "Co", "Co", "Co", "Co", "Co", "Co", "Co", "Co", "Co", "Co", "Co", "Co", "Co", "Co", "Co", "Co", "Co", "Co", "Co", "Co", "Co", "Co", "Co", "Co", "Co", "Co", "Co", "Co", "Co", "Co", "Co", "Co", "Co", "Co", "Co", "Co", "Co", "Co", "Co", "Co", "Co", "Co", "Co", "Co", "Co", "Co", "Co", "Co", "Co", "Co", "Co", "Co", "Co", "Co", "Co", "Co", "Co", "Co", "Co", "Co", "Co", "Co", "Co", "Co", "Co", "Co", "Co", "Co", "Co", "Co", "Ga"], "cell": [[3.5138, 5.555806, 0.0], [-7.0276, 5.555806, 0.0], [0.0, 1.111161, 18.178242]], "positions": [[-2.604602, 10.773845, 14.21389], [-0.884538, 7.089061, 14.778969], [-2.675299, 8.589955, 15.147781], [-4.501146, 4.651532, 15.87095], [-6.17094, 6.399401, 16.346173], [-0.890502, 8.05903, 16.913217], [-2.669857, 9.700021, 17.44143], [-4.416863, 5.830552, 17.965379], [-2.662883, 6.385367, 0.343435], [-0.886582, 8.075823, 0.895917], [-2.658014, 9.738441, 1.461032], [-0.890586, 5.828317, 1.923142], [-2.650442, 7.557218, 2.552598], [-0.893469, 9.183878, 3.099219], [-6.170698, 5.318246, 3.64772], [-0.894717, 6.9981, 4.012339], [-2.655954, 7.336625, 13.091521], [-0.999586, 9.110812, 12.977527], [-2.678473, 10.785744, 11.976436], [-0.913697, 7.06448, 11.385363], [-2.71117, 8.586313, 11.037964], [-4.501776, 4.645489, 10.42489], [-2.676722, 6.417979, 9.80445], [-0.905591, 8.082983, 9.274039], [-2.669786, 9.710956, 8.733598], [-4.427317, 5.799503, 8.266901], [-2.664461, 7.549113, 7.623805], [-0.88762, 9.179093, 7.093765], [-6.175631, 5.301412, 6.566397], [-0.885938, 6.982049, 6.214937], [-2.654597, 8.576553, 5.108001], [-4.39936, 4.831125, 5.099913], [1.036263, 5.195728, 14.245449], [-4.455146, 6.984897, 14.678274], [0.87378, 3.036036, 15.157073], [-4.339972, 10.229255, 15.772683], [0.891638, 6.39985, 16.340559], [-4.417628, 8.048269, 16.85021], [0.849852, 4.164385, 17.365244], [2.618823, 5.829169, 17.95427], [-6.17155, 6.402388, 0.343614], [-4.42623, 8.062699, 0.895889], [0.859641, 4.180838, 1.437802], [-4.415857, 5.823181, 1.951286], [0.85676, 1.998225, 2.554382], [-4.414363, 9.186893, 3.095588], [0.852499, 5.315995, 3.626333], [-4.40716, 7.007624, 4.007177], [-6.11892, 7.36856, 13.080348], [-4.370362, 9.17421, 13.103081], [1.05699, 5.214755, 11.967731], [-4.425549, 6.922177, 11.523735], [0.891884, 3.048626, 11.023781], [-4.362001, 10.238528, 10.398289], [-6.172414, 6.409481, 9.843768], [-4.422263, 8.049744, 9.335206], [0.857111, 4.175773, 8.790415], [2.618148, 5.825945, 8.267847], [0.84976, 1.992735, 7.660688], [-4.428952, 9.175441, 7.109066], [0.854598, 5.307532, 6.593545], [-4.427652, 6.987999, 6.201133], [0.857099, 3.018588, 5.106248], [2.601991, 4.825757, 5.104366], [-0.90287, 5.590012, 13.100768], [2.650914, 6.896603, 14.617587], [-2.598711, 2.973402, 15.203322], [-0.879964, 4.725568, 15.651856], [-2.669641, 6.41216, 16.362081], [-0.877009, 2.510849, 16.811454], [-2.624618, 4.172061, 17.380019], [-0.886021, 5.819045, 17.914564], [0.880387, 6.40609, 0.337896], [-0.890179, 2.513228, 0.874147], [-2.645752, 4.177927, 1.442745], [2.619157, 5.82482, 1.94614], [0.861324, 7.554719, 2.549599], [-0.89524, 3.631718, 3.089705], [-2.644813, 5.316947, 3.624916], [-0.900893, 1.450013, 4.007028], [0.804934, 7.372975, 13.086458], [-0.87177, 3.386778, 13.096749], [-2.788536, 5.235478, 11.837853], [2.632473, 6.940895, 11.542915], [-2.640921, 3.038441, 11.028604], [-0.853982, 4.708317, 10.556069], [0.882664, 6.417419, 9.846865], [-0.88495, 2.529815, 9.375101], [-2.640733, 4.175443, 8.802098], [-0.889396, 5.807246, 8.312934], [0.87348, 7.555138, 7.663794], [-0.896038, 3.625472, 7.130182], [-2.647718, 5.301952, 6.597448], [-0.897622, 1.441458, 6.196867], [-2.653471, 3.019567, 5.107998], [-0.897805, 4.81769, 5.109626], [-2.949234, 5.134544, 14.193358]]}, "relaxed_by_dft_angstrom": {"symbols": ["Co", "Co", "Co", "Co", "Co", "Co", "Co", "Co", "Co", "Co", "Co", "Co", "Co", "Co", "Co", "Co", "Co", "Co", "Co", "Co", "Co", "Co", "Co", "Co", "Co", "Co", "Co", "Co", "Co", "Co", "Co", "Co", "Co", "Co", "Co", "Co", "Co", "Co", "Co", "Co", "Co", "Co", "Co", "Co", "Co", "Co", "Co", "Co", "Co", "Co", "Co", "Co", "Co", "Co", "Co", "Co", "Co", "Co", "Co", "Co", "Co", "Co", "Co", "Co", "Co", "Co", "Co", "Co", "Co", "Co", "Co", "Co", "Co", "Co", "Co", "Co", "Co", "Co", "Co", "Co", "Co", "Co", "Co", "Co", "Co", "Co", "Co", "Co", "Co", "Co", "Co", "Co", "Co", "Co", "Co", "Co", "Ga"], "cell": [[3.5138, 5.555806, 0.0], [-7.0276, 5.555806, 0.0], [0.0, 1.111161, 18.178242]], "positions": [[-2.601691, 10.788891, 14.216424], [-0.910556, 7.073663, 14.769059], [-2.675641, 8.597816, 15.148335], [-4.491228, 4.64458, 15.835336], [-6.170063, 6.401208, 16.348251], [-0.89581, 8.054923, 16.911294], [-2.667055, 9.694697, 17.43493], [-4.421025, 5.82392, 17.960194], [-2.665438, 6.384115, 0.340265], [-0.890199, 8.071604, 0.895167], [-2.657839, 9.73384, 1.458947], [-0.892567, 5.822818, 1.923933], [-2.652169, 7.552983, 2.552223], [-0.895861, 9.183897, 3.103991], [-6.169088, 5.313639, 3.642715], [-0.895603, 6.998838, 4.011452], [-2.681179, 7.328695, 13.088287], [-1.046806, 9.122961, 12.985624], [-2.684069, 10.801724, 11.968764], [-0.910253, 7.082892, 11.403071], [-2.715909, 8.592853, 11.033223], [-4.504923, 4.641558, 10.438819], [-2.673432, 6.429133, 9.819609], [-0.910278, 8.081699, 9.278923], [-2.669433, 9.711695, 8.733887], [-4.422675, 5.801845, 8.273764], [-2.661774, 7.54657, 7.627124], [-0.885537, 9.18388, 7.095917], [-6.172521, 5.298486, 6.571802], [-0.882629, 6.989292, 6.214236], [-2.652453, 8.577672, 5.10444], [-4.397211, 4.838082, 5.101632], [1.005954, 5.207545, 14.265104], [-4.445165, 6.982614, 14.686357], [0.874318, 3.038152, 15.154083], [-4.344836, 10.230716, 15.759658], [0.882168, 6.399195, 16.330158], [-4.422325, 8.05387, 16.85699], [0.852404, 4.165141, 17.367948], [2.619866, 5.827373, 17.94662], [-6.169044, 6.40275, 0.343701], [-4.424386, 8.064843, 0.896788], [0.859508, 4.175909, 1.438543], [-4.4157, 5.821564, 1.947396], [0.858255, 1.995425, 2.563038], [-4.413379, 9.185576, 3.102056], [0.852936, 5.311299, 3.622959], [-4.404137, 7.006282, 4.00949], [-6.091431, 7.382127, 13.081746], [-4.346153, 9.194241, 13.105882], [1.041452, 5.229392, 11.945606], [-4.426068, 6.928825, 11.521352], [0.895643, 3.052863, 11.027638], [-4.361515, 10.245867, 10.405986], [-6.17105, 6.416155, 9.84062], [-4.421085, 8.05516, 9.325341], [0.866198, 4.177737, 8.784672], [2.620133, 5.829049, 8.266437], [0.850511, 1.994313, 7.656052], [-4.427977, 9.178346, 7.102566], [0.855715, 5.31011, 6.59577], [-4.428288, 6.993255, 6.205139], [0.856064, 3.023166, 5.100434], [2.602029, 4.835777, 5.104533], [-0.896753, 5.556358, 13.088554], [2.660003, 6.902443, 14.607374], [-2.622373, 2.973889, 15.20952], [-0.889389, 4.714324, 15.667472], [-2.672558, 6.400051, 16.349402], [-0.876722, 2.502411, 16.821903], [-2.631718, 4.161666, 17.392392], [-0.888797, 5.820572, 17.91746], [0.877026, 6.39998, 0.334432], [-0.88952, 2.512067, 0.872741], [-2.649696, 4.174037, 1.439224], [2.618392, 5.821409, 1.942567], [0.86061, 7.552697, 2.550836], [-0.895591, 3.628661, 3.095106], [-2.644756, 5.309737, 3.622864], [-0.904569, 1.448255, 4.005887], [0.80536, 7.388562, 13.09349], [-0.855109, 3.330135, 13.112686], [-2.761542, 5.198629, 11.824266], [2.646944, 6.957614, 11.557879], [-2.637222, 3.030379, 11.031706], [-0.84591, 4.710376, 10.537952], [0.884446, 6.422861, 9.854237], [-0.876874, 2.528248, 9.361098], [-2.645301, 4.177905, 8.808762], [-0.888964, 5.814671, 8.315988], [0.874116, 7.55833, 7.668942], [-0.895445, 3.633408, 7.133647], [-2.646025, 5.299847, 6.602925], [-0.897813, 1.450994, 6.198207], [-2.65268, 3.022018, 5.108954], [-0.895701, 4.821302, 5.11063], [-2.924123, 5.115149, 14.18512]]}}, {"cell": "clean Σ5(100) twist boundary", "dft_version": "0.2.0", "k_mesh": [4, 4, 2], "energy_eV": -513145.8008726877, "stress_GPa": [[2.1205, -0.0032, 0.052], [-0.0032, 2.1253, -0.1039], [0.052, -0.1039, 0.7762]], "total_site_moment_bohr_magnetons": 195.7, "start_made_by": "relaxation in the learned potential PET-OMat", "start_angstrom": {"symbols": ["Co", "Co", "Co", "Co", "Co", "Co", "Co", "Co", "Co", "Co", "Co", "Co", "Co", "Co", "Co", "Co", "Co", "Co", "Co", "Co", "Co", "Co", "Co", "Co", "Co", "Co", "Co", "Co", "Co", "Co", "Co", "Co", "Co", "Co", "Co", "Co", "Co", "Co", "Co", "Co", "Co", "Co", "Co", "Co", "Co", "Co", "Co", "Co", "Co", "Co", "Co", "Co", "Co", "Co", "Co", "Co", "Co", "Co", "Co", "Co", "Co", "Co", "Co", "Co", "Co", "Co", "Co", "Co", "Co", "Co", "Co", "Co", "Co", "Co", "Co", "Co", "Co", "Co", "Co", "Co", "Co", "Co", "Co", "Co", "Co", "Co", "Co", "Co", "Co", "Co", "Co", "Co", "Co", "Co", "Co", "Co", "Co", "Co", "Co", "Co"], "cell": [[7.453895, -2.484632, 0.0], [2.484632, 7.453895, 0.0], [0.041411, -0.082821, 18.012229]], "positions": [[7.555285, 2.411191, 14.566749], [2.457577, 2.412761, 14.564645], [2.53662, 4.83325, 14.547994], [4.999454, 2.428413, 14.39701], [7.508661, -0.006897, 14.579157], [8.761604, 3.664341, 16.238944], [3.777966, 3.635213, 16.248772], [6.243269, 1.19243, 16.242713], [1.264661, 1.160509, 16.253542], [1.291151, 3.660859, 16.351185], [2.486001, 7.464932, 0.010518], [7.440442, 0.000803, 0.009139], [7.444361, 2.511895, 0.010707], [2.500426, 2.479785, 0.010321], [2.503322, 4.995065, 0.011922], [1.223394, 1.243916, 1.786878], [1.245772, 3.738006, 1.681547], [8.720062, 3.747938, 1.788441], [3.739682, 3.717143, 1.787354], [6.204811, 1.275381, 1.787699], [2.422438, 2.496818, 3.469056], [2.486878, 4.914631, 3.468794], [2.488417, 7.46432, 3.637353], [7.458682, 0.075435, 3.467399], [7.521989, 2.493816, 3.467871], [2.769241, 5.7717, 12.472725], [7.165768, -0.792041, 12.474829], [6.664953, 2.788164, 12.49148], [8.703415, 1.23207, 12.642464], [3.291428, 2.215989, 12.460317], [6.980185, 1.015601, 10.80053], [1.482067, 2.015431, 10.790702], [8.460918, 2.968712, 10.796761], [2.963584, 3.974241, 10.785932], [7.464391, -2.47404, 10.688289], [8.698516, 1.25148, 9.016727], [3.215246, 2.239615, 9.018106], [2.741839, 5.705359, 9.016538], [7.203685, -0.715155, 9.016925], [6.733015, 2.747258, 9.015323], [2.964139, 3.974005, 7.240367], [4.972838, 2.495453, 7.345698], [6.980726, 1.01503, 7.238804], [1.48323, 2.018467, 7.239891], [8.462793, 2.970995, 7.239546], [7.170519, -0.787765, 5.558189], [6.658802, 2.782363, 5.558451], [8.699477, 1.253781, 5.389892], [3.285895, 2.209428, 5.559846], [2.773953, 5.778308, 5.559375], [2.586021, -0.073441, 14.566749], [7.426841, 4.897393, 14.564645], [5.021252, -0.136013, 14.547994], [2.514822, 7.397676, 14.39701], [5.024029, 4.962367, 14.579157], [3.792341, 1.17971, 16.238944], [6.262598, -1.33405, 16.248772], [3.758637, 6.161694, 16.242713], [6.233924, 3.645141, 16.253542], [6.260415, 6.145491, 16.351185], [4.970633, 2.495669, 0.010518], [4.95581, 4.970066, 0.009139], [2.475097, 0.027263, 0.010707], [7.469689, 4.964416, 0.010321], [4.987954, 0.025801, 0.011922], [6.192657, 3.728548, 1.786878], [6.215035, 6.222638, 1.681547], [3.750799, 1.263307, 1.788441], [6.224313, -1.25212, 1.787354], [3.720179, 6.244645, 1.787699], [7.391701, 4.98145, 3.469056], [4.97151, -0.054632, 3.468794], [4.973049, 2.495057, 3.637353], [4.97405, 5.044698, 3.467399], [2.552725, 0.009185, 3.467871], [5.253872, 0.802436, 12.472725], [4.681136, 4.177223, 12.474829], [1.69569, 0.303532, 12.49148], [3.734152, -1.252562, 12.642464], [8.260691, 4.700621, 12.460317], [4.495553, 5.984865, 10.80053], [6.451331, 4.500063, 10.790702], [3.491655, 0.48408, 10.796761], [5.448216, -0.995022, 10.785932], [4.979759, 2.495223, 10.688289], [3.729253, -1.233151, 9.016727], [8.184509, 4.724247, 9.018106], [5.226471, 0.736095, 9.016538], [4.719053, 4.254109, 9.016925], [1.763752, 0.262626, 9.015323], [5.448771, -0.995259, 7.240367], [7.45747, -2.473811, 7.345698], [4.496095, 5.984294, 7.238804], [6.452494, 4.503098, 7.239891], [3.49353, 0.486364, 7.239546], [4.685887, 4.181498, 5.558189], [1.689539, 0.297731, 5.558451], [3.730213, -1.230851, 5.389892], [8.255159, 4.69406, 5.559846], [5.258585, 0.809045, 5.559375]]}, "relaxed_by_dft_angstrom": {"symbols": ["Co", "Co", "Co", "Co", "Co", "Co", "Co", "Co", "Co", "Co", "Co", "Co", "Co", "Co", "Co", "Co", "Co", "Co", "Co", "Co", "Co", "Co", "Co", "Co", "Co", "Co", "Co", "Co", "Co", "Co", "Co", "Co", "Co", "Co", "Co", "Co", "Co", "Co", "Co", "Co", "Co", "Co", "Co", "Co", "Co", "Co", "Co", "Co", "Co", "Co", "Co", "Co", "Co", "Co", "Co", "Co", "Co", "Co", "Co", "Co", "Co", "Co", "Co", "Co", "Co", "Co", "Co", "Co", "Co", "Co", "Co", "Co", "Co", "Co", "Co", "Co", "Co", "Co", "Co", "Co", "Co", "Co", "Co", "Co", "Co", "Co", "Co", "Co", "Co", "Co", "Co", "Co", "Co", "Co", "Co", "Co", "Co", "Co", "Co", "Co"], "cell": [[7.453895, -2.484632, 0.0], [2.484632, 7.453895, 0.0], [0.041411, -0.082821, 18.012229]], "positions": [[7.574829, 2.418711, 14.557733], [2.432145, 2.408647, 14.555177], [2.541164, 4.8124, 14.54188], [4.997622, 2.438359, 14.390403], [7.501468, 0.018266, 14.568661], [8.760157, 3.667073, 16.238679], [3.775393, 3.638, 16.252567], [6.242209, 1.196888, 16.241998], [1.262055, 1.164891, 16.256473], [1.288668, 3.663792, 16.35432], [2.48478, 7.466717, 0.010639], [7.432556, 0.006865, 0.010212], [7.447611, 2.520779, 0.010316], [2.496038, 2.474037, 0.010935], [2.510206, 4.99364, 0.011153], [1.222444, 1.245851, 1.785334], [1.245297, 3.739597, 1.678866], [8.720533, 3.748169, 1.787261], [3.738557, 3.717602, 1.785328], [6.205424, 1.27712, 1.787202], [2.399749, 2.491655, 3.476951], [2.492056, 4.89271, 3.477289], [2.486952, 7.46588, 3.64385], [7.45224, 0.099365, 3.477366], [7.544876, 2.500732, 3.477572], [2.786984, 5.782823, 12.481741], [7.147217, -0.809918, 12.484297], [6.650999, 2.804309, 12.497594], [8.710272, 1.224636, 12.649071], [3.307243, 2.195138, 12.470813], [6.981502, 1.012804, 10.800795], [1.482753, 2.0117, 10.786907], [8.463848, 2.965188, 10.797476], [2.965526, 3.969527, 10.783001], [7.465246, -2.477787, 10.685154], [8.699212, 1.249433, 9.016606], [3.215365, 2.22967, 9.017033], [2.750897, 5.702629, 9.016929], [7.196454, -0.715217, 9.016311], [6.736006, 2.75362, 9.016092], [2.965117, 3.972084, 7.241911], [4.973826, 2.494118, 7.348379], [6.981194, 1.015268, 7.239984], [1.482923, 2.017292, 7.241917], [8.464552, 2.970443, 7.240043], [7.152775, -0.802818, 5.550295], [6.644372, 2.799658, 5.549956], [8.699845, 1.251672, 5.383395], [3.301175, 2.189917, 5.549879], [2.793218, 5.792469, 5.549673], [2.605566, -0.06592, 14.557733], [7.401409, 4.893279, 14.555177], [5.025795, -0.156864, 14.54188], [2.51299, 7.407622, 14.390403], [5.016837, 4.987529, 14.568661], [3.790894, 1.182442, 16.238679], [6.260024, -1.331263, 16.252567], [3.757577, 6.166151, 16.241998], [6.231318, 3.649522, 16.256473], [6.257931, 6.148423, 16.35432], [4.969412, 2.497453, 0.010639], [4.947925, 4.976129, 0.010212], [2.478348, 0.036147, 0.010316], [7.465301, 4.958669, 0.010935], [4.994838, 0.024376, 0.011153], [6.191707, 3.730483, 1.785334], [6.21456, 6.224229, 1.678866], [3.751269, 1.263538, 1.787261], [6.223189, -1.251661, 1.785328], [3.720792, 6.246383, 1.787202], [7.369012, 4.976286, 3.476951], [4.976688, -0.076554, 3.477289], [4.971583, 2.496616, 3.64385], [4.967609, 5.068629, 3.477366], [2.575613, 0.016101, 3.477572], [5.271616, 0.813559, 12.481741], [4.662586, 4.159346, 12.484297], [1.681735, 0.319677, 12.497594], [3.741009, -1.259995, 12.649071], [8.276506, 4.679769, 12.470813], [4.49687, 5.982068, 10.800795], [6.452016, 4.496331, 10.786907], [3.494584, 0.480557, 10.797476], [5.450158, -0.999736, 10.783001], [4.980614, 2.491477, 10.685154], [3.729948, -1.235199, 9.016606], [8.184628, 4.714302, 9.017033], [5.235528, 0.733366, 9.016929], [4.711823, 4.254047, 9.016311], [1.766742, 0.268989, 9.016092], [5.449749, -0.99718, 7.241911], [7.458458, -2.475146, 7.348379], [4.496562, 5.984532, 7.239984], [6.452186, 4.501924, 7.241917], [3.495288, 0.485811, 7.240043], [4.668143, 4.166445, 5.550295], [1.675108, 0.315026, 5.549956], [3.730581, -1.232959, 5.383395], [8.270438, 4.674549, 5.549879], [5.27785, 0.823206, 5.549673]]}}, {"cell": "Σ5(100) twist boundary with one Ga", "site": "in place of one Co, 0.0 Å from site 5, 12 neighbours at 2.57–2.60 Å and the next at 3.45", "energy_from_the_grain_eV": -0.262, "dft_version": "0.2.0", "k_mesh": [4, 4, 2], "energy_eV": -511804.89021782536, "stress_GPa": [[1.7255, -0.0041, 0.0469], [-0.0041, 1.7311, -0.0887], [0.0469, -0.0887, 0.2745]], "total_site_moment_bohr_magnetons": 192.99, "start_made_by": "relaxation in the learned potential PET-OMat", "start_angstrom": {"symbols": ["Co", "Co", "Co", "Co", "Co", "Co", "Co", "Co", "Co", "Co", "Co", "Co", "Co", "Co", "Co", "Co", "Co", "Co", "Co", "Co", "Co", "Co", "Ga", "Co", "Co", "Co", "Co", "Co", "Co", "Co", "Co", "Co", "Co", "Co", "Co", "Co", "Co", "Co", "Co", "Co", "Co", "Co", "Co", "Co", "Co", "Co", "Co", "Co", "Co", "Co", "Co", "Co", "Co", "Co", "Co", "Co", "Co", "Co", "Co", "Co", "Co", "Co", "Co", "Co", "Co", "Co", "Co", "Co", "Co", "Co", "Co", "Co", "Co", "Co", "Co", "Co", "Co", "Co", "Co", "Co", "Co", "Co", "Co", "Co", "Co", "Co", "Co", "Co", "Co", "Co", "Co", "Co", "Co", "Co", "Co", "Co", "Co", "Co", "Co", "Co"], "cell": [[7.453895, -2.484632, 0.0], [2.484632, 7.453895, 0.0], [0.041411, -0.082821, 18.012229]], "positions": [[7.577549, 2.421584, 14.561334], [2.433063, 2.40795, 14.558525], [2.544563, 4.811745, 14.542131], [4.998856, 2.440275, 14.393422], [7.503814, 0.020831, 14.571185], [8.763599, 3.669952, 16.239884], [3.779745, 3.641002, 16.251677], [6.241407, 1.197142, 16.240495], [1.261692, 1.164632, 16.259154], [1.290873, 3.665813, 16.35361], [2.4858, 7.468375, 0.014907], [7.435361, 0.014007, 0.008229], [7.453594, 2.529315, 0.013939], [2.492853, 2.46921, 0.014469], [2.509951, 4.990888, 0.009628], [1.243474, 1.266582, 1.764498], [1.246643, 3.741344, 1.67655], [8.700544, 3.730223, 1.767347], [3.735615, 3.712358, 1.780523], [6.210489, 1.285955, 1.783439], [2.398887, 2.48344, 3.472506], [2.495035, 4.838575, 3.502064], [2.485704, 7.46711, 3.678294], [7.452773, 0.155134, 3.502137], [7.547784, 2.510674, 3.473296], [2.785524, 5.787862, 12.484806], [7.147675, -0.805403, 12.487828], [6.651322, 2.80903, 12.503228], [8.709291, 1.228631, 12.652564], [3.306188, 2.201143, 12.474633], [6.981172, 1.017141, 10.805624], [1.482468, 2.016518, 10.792082], [8.463053, 2.969872, 10.803222], [2.965382, 3.975402, 10.7876], [7.465144, -2.47243, 10.690568], [8.698856, 1.255419, 9.024513], [3.217889, 2.234245, 9.027925], [2.750381, 5.709074, 9.023907], [7.196419, -0.710715, 9.023], [6.733625, 2.760689, 9.026876], [2.970685, 3.984489, 7.245922], [4.974689, 2.499331, 7.353432], [6.976996, 1.014797, 7.243923], [1.488124, 2.028261, 7.25515], [8.460278, 2.970908, 7.251443], [7.157877, -0.769233, 5.580515], [6.64598, 2.791482, 5.551229], [8.701182, 1.256599, 5.399513], [3.3016, 2.210321, 5.552024], [2.791139, 5.769645, 5.578512], [2.606714, -0.066309, 14.560689], [7.403689, 4.895967, 14.557773], [5.027439, -0.155078, 14.544998], [2.514725, 7.409871, 14.392658], [5.020837, 4.987854, 14.572948], [3.79006, 1.185956, 16.237387], [6.263125, -1.330508, 16.254568], [3.758157, 6.168138, 16.2431], [6.235074, 3.648748, 16.256327], [6.259991, 6.150516, 16.354709], [4.970369, 2.499011, 0.008652], [4.94259, 4.98269, 0.013721], [2.484904, 0.036502, 0.00829], [7.46178, 4.962138, 0.009366], [5.00325, 0.021618, 0.015358], [6.184714, 3.735968, 1.780223], [6.215657, 6.226012, 1.677604], [3.759732, 1.261207, 1.783458], [6.204892, -1.230327, 1.764921], [3.741174, 6.228839, 1.766679], [7.311003, 4.973357, 3.504099], [4.98776, -0.078016, 3.474005], [4.972242, 2.500223, 3.645301], [4.956602, 5.073795, 3.472929], [2.632236, 0.020358, 3.50291], [5.270818, 0.816865, 12.486003], [4.661674, 4.165728, 12.488658], [1.682858, 0.324049, 12.502093], [3.740874, -1.255522, 12.653058], [8.275418, 4.68495, 12.473738], [4.497157, 5.987256, 10.806196], [6.452291, 4.5007, 10.791772], [3.493969, 0.486183, 10.80214], [5.449859, -0.994599, 10.788279], [4.98066, 2.497061, 10.694091], [3.729811, -1.229244, 9.024802], [8.185641, 4.720087, 9.023722], [5.236644, 0.741707, 9.02785], [4.710483, 4.257366, 9.027356], [1.765825, 0.274466, 9.022828], [5.444988, -0.986334, 7.254419], [7.459482, -2.470179, 7.350739], [4.501684, 5.985493, 7.252537], [6.45905, 4.502648, 7.247], [3.488657, 0.495892, 7.243968], [4.684514, 4.171664, 5.552691], [1.703164, 0.317813, 5.578778], [3.729923, -1.227466, 5.400307], [8.243746, 4.685041, 5.580761], [5.263655, 0.82843, 5.551316]]}, "relaxed_by_dft_angstrom": {"symbols": ["Co", "Co", "Co", "Co", "Co", "Co", "Co", "Co", "Co", "Co", "Co", "Co", "Co", "Co", "Co", "Co", "Co", "Co", "Co", "Co", "Co", "Co", "Ga", "Co", "Co", "Co", "Co", "Co", "Co", "Co", "Co", "Co", "Co", "Co", "Co", "Co", "Co", "Co", "Co", "Co", "Co", "Co", "Co", "Co", "Co", "Co", "Co", "Co", "Co", "Co", "Co", "Co", "Co", "Co", "Co", "Co", "Co", "Co", "Co", "Co", "Co", "Co", "Co", "Co", "Co", "Co", "Co", "Co", "Co", "Co", "Co", "Co", "Co", "Co", "Co", "Co", "Co", "Co", "Co", "Co", "Co", "Co", "Co", "Co", "Co", "Co", "Co", "Co", "Co", "Co", "Co", "Co", "Co", "Co", "Co", "Co", "Co", "Co", "Co", "Co"], "cell": [[7.453895, -2.484632, 0.0], [2.484632, 7.453895, 0.0], [0.041411, -0.082821, 18.012229]], "positions": [[7.568468, 2.421061, 14.565037], [2.43887, 2.411559, 14.557921], [2.540369, 4.823247, 14.544718], [4.998729, 2.437087, 14.388795], [7.502155, 0.01751, 14.572908], [8.762351, 3.670998, 16.242063], [3.776553, 3.6438, 16.250803], [6.242206, 1.196665, 16.244855], [1.26046, 1.168004, 16.258132], [1.28989, 3.666569, 16.352261], [2.484859, 7.470871, 0.00229], [7.436881, 0.018319, 0.00572], [7.451771, 2.525299, 0.009046], [2.493071, 2.477039, 0.009372], [2.506342, 4.989092, 0.00762], [1.240358, 1.265409, 1.766572], [1.245575, 3.743127, 1.678832], [8.702896, 3.736518, 1.768526], [3.738774, 3.719536, 1.783918], [6.206009, 1.282951, 1.78417], [2.403435, 2.496317, 3.47203], [2.50147, 4.876624, 3.493829], [2.488102, 7.468947, 3.668041], [7.443508, 0.124013, 3.494141], [7.541482, 2.504266, 3.471604], [2.784605, 5.783119, 12.481024], [7.151091, -0.802278, 12.487266], [6.658182, 2.803497, 12.500518], [8.708245, 1.232116, 12.655584], [3.304227, 2.201442, 12.472233], [6.982125, 1.017525, 10.806346], [1.483483, 2.015114, 10.794944], [8.464685, 2.969968, 10.801444], [2.966995, 3.972118, 10.789987], [7.466423, -2.473542, 10.692442], [8.700823, 1.252322, 9.024518], [3.220031, 2.234342, 9.027236], [2.751225, 5.70739, 9.024247], [7.198959, -0.713457, 9.023869], [6.733156, 2.755429, 9.025568], [2.969899, 3.97622, 7.249208], [4.974817, 2.49724, 7.351453], [6.978956, 1.016608, 7.247408], [1.488999, 2.023552, 7.256904], [8.460957, 2.970152, 7.2567], [7.169624, -0.773852, 5.583413], [6.653924, 2.794355, 5.554374], [8.700405, 1.256111, 5.396127], [3.29434, 2.200886, 5.553704], [2.77917, 5.76856, 5.583644], [2.601406, -0.063472, 14.563326], [7.407005, 4.896083, 14.557215], [5.026156, -0.145611, 14.545377], [2.514034, 7.406314, 14.390201], [5.017061, 4.985992, 14.574095], [3.788758, 1.186523, 16.239786], [6.260748, -1.330398, 16.253168], [3.757645, 6.17147, 16.246293], [6.234159, 3.652181, 16.256538], [6.258989, 6.151291, 16.352136], [4.969645, 2.501546, 0.01364], [4.947217, 4.983361, 0.008404], [2.48679, 0.03607, 0.006176], [7.457371, 4.96673, 0.006998], [4.995709, 0.023915, 0.010498], [6.189411, 3.734659, 1.782739], [6.214366, 6.227998, 1.679431], [3.753656, 1.267694, 1.784918], [6.20784, -1.230464, 1.767816], [3.736397, 6.233009, 1.76778], [7.347493, 4.969646, 3.494298], [4.976809, -0.068876, 3.471753], [4.974022, 2.499422, 3.651149], [4.967125, 5.070404, 3.472642], [2.595925, 0.030905, 3.494127], [5.269143, 0.812857, 12.481709], [4.666535, 4.167937, 12.488053], [1.687456, 0.319015, 12.500177], [3.73859, -1.253234, 12.655382], [8.274615, 4.686089, 12.471689], [4.497336, 5.985798, 10.805876], [6.451761, 4.499789, 10.795323], [3.496253, 0.48503, 10.802181], [5.451738, -0.996194, 10.789612], [4.98176, 2.495677, 10.696851], [3.731453, -1.232184, 9.024571], [8.187178, 4.71871, 9.024937], [5.235441, 0.740277, 9.026825], [4.714606, 4.25345, 9.026289], [1.766205, 0.27122, 9.02308], [5.447933, -0.989464, 7.257899], [7.459406, -2.471973, 7.362136], [4.501336, 5.982301, 7.25596], [6.454904, 4.501521, 7.248836], [3.495204, 0.492378, 7.247823], [4.677673, 4.177244, 5.554069], [1.702977, 0.301598, 5.584097], [3.732456, -1.228714, 5.396044], [8.245499, 4.692543, 5.583466], [5.271045, 0.817951, 5.554304]]}}, {"cell": "Σ5(100) twist boundary with one Ga", "site": "in place of one Co, 0.1 Å from site 3, 10 neighbours at 2.37–2.63 Å and the next at 3.19", "energy_from_the_grain_eV": -0.179, "dft_version": "0.2.0", "k_mesh": [4, 4, 2], "energy_eV": -511804.8051709377, "stress_GPa": [[1.6827, 0.0245, -0.1091], [0.0245, 1.7755, 0.0265], [-0.1091, 0.0265, 0.135]], "total_site_moment_bohr_magnetons": 192.95, "start_made_by": "relaxation in the learned potential PET-OMat", "start_angstrom": {"symbols": ["Co", "Co", "Co", "Co", "Co", "Co", "Co", "Co", "Co", "Co", "Co", "Co", "Co", "Co", "Co", "Co", "Co", "Co", "Co", "Co", "Co", "Co", "Co", "Co", "Co", "Co", "Co", "Co", "Co", "Co", "Co", "Co", "Co", "Co", "Co", "Co", "Co", "Co", "Co", "Co", "Co", "Co", "Co", "Co", "Co", "Co", "Co", "Co", "Co", "Co", "Ga", "Co", "Co", "Co", "Co", "Co", "Co", "Co", "Co", "Co", "Co", "Co", "Co", "Co", "Co", "Co", "Co", "Co", "Co", "Co", "Co", "Co", "Co", "Co", "Co", "Co", "Co", "Co", "Co", "Co", "Co", "Co", "Co", "Co", "Co", "Co", "Co", "Co", "Co", "Co", "Co", "Co", "Co", "Co", "Co", "Co", "Co", "Co", "Co", "Co"], "cell": [[7.453895, -2.484632, 0.0], [2.484632, 7.453895, 0.0], [0.041411, -0.082821, 18.012229]], "positions": [[7.636864, 2.391766, 14.553042], [2.524194, 2.432386, 14.575111], [2.626084, 4.793061, 14.529929], [5.044772, 2.400623, 14.408768], [7.605532, -0.03297, 14.588725], [8.823825, 3.635175, 16.249643], [3.845382, 3.604444, 16.287977], [6.325598, 1.150965, 16.240844], [1.324569, 1.150049, 16.298067], [1.364793, 3.649987, 16.361224], [2.552955, 7.43023, 0.026258], [7.515774, -0.022398, 0.020721], [7.521085, 2.484384, 0.026921], [2.566063, 2.442666, 0.021919], [2.585297, 4.969843, 0.021666], [1.297288, 1.205869, 1.783578], [1.317475, 3.716774, 1.696941], [8.79302, 3.709236, 1.806007], [3.80974, 3.68651, 1.779071], [6.273944, 1.245212, 1.815572], [2.46688, 2.465084, 3.466102], [2.579889, 4.855914, 3.50598], [2.524553, 7.439089, 3.647117], [7.54018, 0.052136, 3.465214], [7.607116, 2.474984, 3.499723], [2.687965, 5.807777, 12.470746], [7.053484, -0.743588, 12.492095], [6.596122, 2.86639, 12.530487], [8.658793, 1.237284, 12.649883], [3.23141, 2.243113, 12.440896], [6.906693, 1.062844, 10.81307], [1.404645, 2.052086, 10.777691], [8.386047, 3.004819, 10.794076], [2.889775, 4.009536, 10.764818], [7.399234, -2.426634, 10.686901], [8.622931, 1.291325, 9.013796], [3.147244, 2.268971, 9.017711], [2.678752, 5.748842, 9.01601], [7.124165, -0.668414, 9.01408], [6.665151, 2.792784, 9.014126], [2.896008, 4.012347, 7.259852], [4.91098, 2.54399, 7.347375], [6.909345, 1.056147, 7.226386], [1.410737, 2.053752, 7.243873], [8.391074, 3.006428, 7.244197], [7.066786, -0.760611, 5.537801], [6.585357, 2.846827, 5.531303], [8.656648, 1.265839, 5.390658], [3.241215, 2.234758, 5.573828], [2.705975, 5.828, 5.567609], [2.673532, -0.080632, 14.523303], [7.462493, 4.856402, 14.5758], [5.205345, -0.213964, 14.494715], [2.488534, 7.394874, 14.380608], [5.100491, 4.874755, 14.600263], [3.8981, 1.161947, 16.271566], [6.337314, -1.36622, 16.292887], [3.806276, 6.102252, 16.271856], [6.305628, 3.600004, 16.286347], [6.352954, 6.104653, 16.367381], [5.040591, 2.451266, 0.020455], [5.025518, 4.946419, 0.022959], [2.555343, -0.001245, 0.012903], [7.529339, 4.927273, 0.02303], [5.075159, -0.009361, 0.026184], [6.265349, 3.694108, 1.791267], [6.287461, 6.204946, 1.692896], [3.820703, 1.225048, 1.799451], [6.294773, -1.283232, 1.783254], [3.793624, 6.213787, 1.808945], [7.433527, 4.949893, 3.467694], [5.064583, -0.114275, 3.508089], [5.007116, 2.468922, 3.645799], [5.052008, 5.02405, 3.46569], [2.638911, -0.007966, 3.500577], [5.181722, 0.857961, 12.464645], [4.569602, 4.204188, 12.502602], [1.578608, 0.370115, 12.460364], [3.704489, -1.269243, 12.614367], [8.218998, 4.736623, 12.448317], [4.419588, 6.017518, 10.814793], [6.379596, 4.533897, 10.784054], [3.417536, 0.515708, 10.796441], [5.378421, -0.954725, 10.761532], [4.916937, 2.545466, 10.692194], [3.652871, -1.196316, 9.018125], [8.112441, 4.752843, 9.013079], [5.164043, 0.782708, 9.017437], [4.641155, 4.29763, 9.017318], [1.696995, 0.30759, 9.01715], [5.37951, -0.955403, 7.26042], [7.396377, -2.425352, 7.348754], [4.425061, 6.023735, 7.227282], [6.380001, 4.538306, 7.242603], [3.420934, 0.521781, 7.246633], [4.58185, 4.207525, 5.536822], [1.615896, 0.361445, 5.532928], [3.686009, -1.217698, 5.391529], [8.21157, 4.721236, 5.574098], [5.189905, 0.858902, 5.568254]]}, "relaxed_by_dft_angstrom": {"symbols": ["Co", "Co", "Co", "Co", "Co", "Co", "Co", "Co", "Co", "Co", "Co", "Co", "Co", "Co", "Co", "Co", "Co", "Co", "Co", "Co", "Co", "Co", "Co", "Co", "Co", "Co", "Co", "Co", "Co", "Co", "Co", "Co", "Co", "Co", "Co", "Co", "Co", "Co", "Co", "Co", "Co", "Co", "Co", "Co", "Co", "Co", "Co", "Co", "Co", "Co", "Ga", "Co", "Co", "Co", "Co", "Co", "Co", "Co", "Co", "Co", "Co", "Co", "Co", "Co", "Co", "Co", "Co", "Co", "Co", "Co", "Co", "Co", "Co", "Co", "Co", "Co", "Co", "Co", "Co", "Co", "Co", "Co", "Co", "Co", "Co", "Co", "Co", "Co", "Co", "Co", "Co", "Co", "Co", "Co", "Co", "Co", "Co", "Co", "Co", "Co"], "cell": [[7.453895, -2.484632, 0.0], [2.484632, 7.453895, 0.0], [0.041411, -0.082821, 18.012229]], "positions": [[7.614325, 2.396596, 14.564118], [2.507706, 2.414032, 14.573399], [2.610337, 4.795713, 14.533421], [5.028456, 2.408917, 14.409556], [7.594818, -0.020236, 14.594615], [8.808804, 3.642913, 16.247907], [3.830698, 3.610097, 16.281607], [6.309537, 1.160942, 16.242971], [1.312551, 1.154654, 16.298375], [1.350416, 3.653396, 16.366803], [2.533843, 7.436435, 0.030205], [7.50304, -0.015258, 0.023526], [7.507769, 2.490323, 0.025159], [2.556265, 2.452873, 0.025537], [2.571728, 4.974745, 0.024382], [1.281211, 1.213951, 1.784598], [1.304154, 3.722758, 1.695809], [8.779338, 3.718202, 1.805073], [3.794392, 3.69296, 1.780393], [6.259218, 1.252358, 1.814563], [2.453648, 2.466968, 3.473254], [2.567462, 4.862454, 3.504652], [2.512944, 7.450773, 3.651304], [7.525139, 0.060586, 3.464891], [7.588788, 2.481051, 3.492731], [2.709686, 5.799302, 12.466753], [7.054387, -0.752051, 12.50194], [6.60998, 2.848684, 12.524717], [8.667302, 1.241564, 12.648922], [3.23986, 2.25422, 12.441842], [6.91399, 1.054394, 10.815086], [1.411298, 2.050149, 10.778927], [8.404454, 2.993145, 10.790171], [2.904229, 4.002324, 10.762169], [7.408915, -2.436327, 10.684595], [8.638748, 1.281156, 9.011738], [3.160754, 2.26382, 9.016312], [2.69104, 5.744626, 9.014216], [7.138532, -0.675023, 9.014499], [6.677851, 2.782826, 9.012677], [2.909743, 4.00465, 7.260089], [4.923882, 2.534592, 7.346119], [6.923738, 1.046089, 7.223803], [1.425703, 2.046522, 7.242412], [8.405991, 2.99918, 7.243545], [7.081661, -0.765456, 5.539224], [6.602071, 2.832295, 5.540028], [8.672784, 1.263122, 5.387468], [3.249639, 2.230329, 5.57162], [2.71645, 5.820546, 5.57073], [2.657764, -0.076258, 14.533412], [7.456208, 4.864514, 14.563785], [5.174757, -0.198806, 14.503368], [2.512458, 7.397401, 14.384701], [5.09365, 4.88878, 14.597745], [3.877459, 1.165308, 16.270416], [6.32331, -1.358693, 16.292908], [3.795741, 6.108819, 16.270594], [6.291432, 3.609471, 16.28586], [6.336924, 6.113258, 16.363776], [5.024816, 2.462355, 0.022677], [5.015504, 4.948409, 0.024906], [2.540501, 0.000857, 0.021651], [7.518031, 4.93673, 0.023681], [5.061907, -0.000645, 0.028538], [6.250846, 3.703464, 1.790779], [6.274041, 6.210039, 1.692486], [3.804753, 1.232848, 1.799204], [6.278773, -1.276467, 1.780931], [3.780679, 6.220663, 1.808768], [7.425409, 4.955729, 3.474615], [5.050435, -0.104605, 3.505254], [4.995113, 2.48148, 3.651593], [5.042757, 5.029615, 3.466731], [2.618442, -0.004745, 3.49231], [5.179719, 0.854069, 12.458973], [4.59308, 4.202887, 12.491126], [1.60706, 0.368513, 12.456939], [3.722036, -1.268203, 12.622989], [8.230694, 4.715803, 12.446849], [4.435698, 6.011916, 10.807212], [6.398337, 4.524097, 10.780107], [3.433724, 0.516821, 10.790689], [5.392508, -0.964771, 10.758863], [4.930125, 2.540685, 10.684464], [3.670267, -1.205286, 9.016406], [8.128232, 4.746013, 9.013582], [5.176878, 0.77747, 9.015415], [4.655353, 4.292378, 9.013968], [1.708343, 0.299908, 9.015547], [5.393911, -0.964316, 7.260155], [7.408319, -2.434393, 7.347569], [4.439822, 6.016954, 7.226086], [6.393512, 4.530358, 7.241442], [3.436032, 0.515775, 7.247538], [4.595911, 4.205093, 5.539919], [1.633746, 0.348696, 5.541191], [3.703046, -1.221492, 5.389871], [8.218968, 4.714383, 5.573217], [5.197892, 0.850018, 5.571792]]}}, {"cell": "Σ5(100) twist boundary with one Ga", "site": "in place of one Co, 0.0 Å from site 6, with like sites only 2.45 Å apart, 12 neighbours at 2.45–2.60 Å and the next at 3.45", "energy_from_the_grain_eV": 0.09, "dft_version": "0.2.0", "k_mesh": [4, 4, 2], "energy_eV": -511804.5340181809, "stress_GPa": [[1.6658, 0.0129, 0.0424], [0.0129, 1.6901, 0.0149], [0.0424, 0.0149, 0.0063]], "total_site_moment_bohr_magnetons": 193.07, "start_made_by": "relaxation in the learned potential PET-OMat", "start_angstrom": {"symbols": ["Co", "Co", "Co", "Co", "Co", "Co", "Co", "Co", "Co", "Co", "Co", "Co", "Co", "Co", "Co", "Co", "Co", "Co", "Co", "Co", "Co", "Co", "Co", "Co", "Co", "Co", "Co", "Co", "Co", "Co", "Co", "Co", "Co", "Co", "Co", "Co", "Co", "Co", "Co", "Co", "Co", "Co", "Co", "Co", "Co", "Co", "Co", "Co", "Co", "Co", "Co", "Co", "Co", "Co", "Co", "Co", "Co", "Co", "Co", "Co", "Co", "Co", "Co", "Co", "Co", "Co", "Co", "Ga", "Co", "Co", "Co", "Co", "Co", "Co", "Co", "Co", "Co", "Co", "Co", "Co", "Co", "Co", "Co", "Co", "Co", "Co", "Co", "Co", "Co", "Co", "Co", "Co", "Co", "Co", "Co", "Co", "Co", "Co", "Co", "Co"], "cell": [[7.453895, -2.484632, 0.0], [2.484632, 7.453895, 0.0], [0.041411, -0.082821, 18.012229]], "positions": [[7.578682, 2.425118, 14.551266], [2.434863, 2.409926, 14.55621], [2.541936, 4.811964, 14.534946], [4.997243, 2.439257, 14.391307], [7.503667, 0.023791, 14.564164], [8.762973, 3.671585, 16.231484], [3.777486, 3.647288, 16.246516], [6.249706, 1.2009, 16.23604], [1.257802, 1.169476, 16.249522], [1.293664, 3.670276, 16.351826], [2.481081, 7.473367, 0.010947], [7.435774, 0.011001, 0.004831], [7.455853, 2.523042, 0.008248], [2.473631, 2.504438, -0.025391], [2.514235, 5.004471, 0.013098], [1.179867, 1.259628, 1.79687], [1.246025, 3.743686, 1.680049], [8.720684, 3.752183, 1.79033], [3.74061, 3.780172, 1.7957], [6.258344, 1.271993, 1.782851], [2.370713, 2.5264, 3.519768], [2.490423, 4.913114, 3.483248], [2.485683, 7.477979, 3.655771], [7.442728, 0.107338, 3.490338], [7.548314, 2.500482, 3.481966], [2.785805, 5.785328, 12.480447], [7.147458, -0.808298, 12.484952], [6.648852, 2.806871, 12.498552], [8.710539, 1.226137, 12.649714], [3.306292, 2.196725, 12.472967], [6.981292, 1.015118, 10.806122], [1.4825, 2.01321, 10.792191], [8.462858, 2.966374, 10.802496], [2.964959, 3.970626, 10.787353], [7.46506, -2.475137, 10.689499], [8.698337, 1.252084, 9.02548], [3.214726, 2.231485, 9.02477], [2.7498, 5.703998, 9.025976], [7.196183, -0.711536, 9.02522], [6.736219, 2.756058, 9.024216], [2.963254, 3.972533, 7.252684], [4.975041, 2.497398, 7.358696], [6.984642, 1.01977, 7.24927], [1.482296, 2.018744, 7.252874], [8.466391, 2.975805, 7.251144], [7.154517, -0.798499, 5.561707], [6.650376, 2.804726, 5.55868], [8.702904, 1.256517, 5.389153], [3.301429, 2.184727, 5.566622], [2.792616, 5.793467, 5.562423], [2.610135, -0.059808, 14.557664], [7.404838, 4.899302, 14.549651], [5.025469, -0.152081, 14.54333], [2.515667, 7.408121, 14.385178], [5.019499, 4.992816, 14.563893], [3.792071, 1.184066, 16.244171], [6.257637, -1.327043, 16.25287], [3.760085, 6.174217, 16.239845], [6.232468, 3.651083, 16.252223], [6.257853, 6.147144, 16.350237], [4.997691, 2.52611, -0.026592], [4.947615, 4.981053, 0.004993], [2.450958, 0.017404, -0.022146], [7.46293, 4.954587, 0.009512], [5.020658, -0.003552, -0.025729], [6.185326, 3.732115, 1.786093], [6.212846, 6.186502, 1.689901], [3.760435, 1.28044, 1.767579], [6.222877, -1.250125, 1.784884], [3.727029, 6.25956, 1.796041], [7.364085, 4.957404, 3.488202], [5.00487, -0.122024, 3.528305], [5.004047, 2.517676, 3.69765], [4.964551, 5.083757, 3.497877], [2.574631, 0.031582, 3.521795], [5.270941, 0.81444, 12.483841], [4.660995, 4.161708, 12.48496], [1.682873, 0.3202, 12.499268], [3.740818, -1.256599, 12.649404], [8.275786, 4.681695, 12.469858], [4.496977, 5.983938, 10.805088], [6.450998, 4.497981, 10.791835], [3.494418, 0.482644, 10.801535], [5.449624, -0.997114, 10.787962], [4.979782, 2.492811, 10.690668], [3.729625, -1.233321, 9.02599], [8.183588, 4.71644, 9.026493], [5.236007, 0.736064, 9.02466], [4.711028, 4.255275, 9.025244], [1.76599, 0.271671, 9.024447], [5.451342, -0.994779, 7.2548], [7.456213, -2.472788, 7.36192], [4.494645, 5.983704, 7.255694], [6.453164, 4.503041, 7.253578], [3.494167, 0.484063, 7.253948], [4.664975, 4.168395, 5.567867], [1.667985, 0.309146, 5.572227], [3.729445, -1.235473, 5.403918], [8.272735, 4.68286, 5.562505], [5.277471, 0.826369, 5.570797]]}, "relaxed_by_dft_angstrom": {"symbols": ["Co", "Co", "Co", "Co", "Co", "Co", "Co", "Co", "Co", "Co", "Co", "Co", "Co", "Co", "Co", "Co", "Co", "Co", "Co", "Co", "Co", "Co", "Co", "Co", "Co", "Co", "Co", "Co", "Co", "Co", "Co", "Co", "Co", "Co", "Co", "Co", "Co", "Co", "Co", "Co", "Co", "Co", "Co", "Co", "Co", "Co", "Co", "Co", "Co", "Co", "Co", "Co", "Co", "Co", "Co", "Co", "Co", "Co", "Co", "Co", "Co", "Co", "Co", "Co", "Co", "Co", "Co", "Ga", "Co", "Co", "Co", "Co", "Co", "Co", "Co", "Co", "Co", "Co", "Co", "Co", "Co", "Co", "Co", "Co", "Co", "Co", "Co", "Co", "Co", "Co", "Co", "Co", "Co", "Co", "Co", "Co", "Co", "Co", "Co", "Co"], "cell": [[7.453895, -2.484632, 0.0], [2.484632, 7.453895, 0.0], [0.041411, -0.082821, 18.012229]], "positions": [[7.571497, 2.424343, 14.558304], [2.441468, 2.415771, 14.556044], [2.539253, 4.827487, 14.539064], [4.999414, 2.438611, 14.387983], [7.502279, 0.020007, 14.566049], [8.760629, 3.670979, 16.235218], [3.773957, 3.653828, 16.24493], [6.251095, 1.199726, 16.238584], [1.25213, 1.174817, 16.244724], [1.291617, 3.668078, 16.350007], [2.477707, 7.479047, 0.007006], [7.434843, 0.012955, -0.003863], [7.455271, 2.521221, 0.002444], [2.478452, 2.503657, -0.017262], [2.512089, 5.007914, 0.010871], [1.187862, 1.265272, 1.795557], [1.242294, 3.745235, 1.683564], [8.718909, 3.756171, 1.783884], [3.739758, 3.778111, 1.797212], [6.245109, 1.277713, 1.785589], [2.380073, 2.532655, 3.502842], [2.489177, 4.930512, 3.477897], [2.484901, 7.475337, 3.660464], [7.439044, 0.105865, 3.49224], [7.549595, 2.499821, 3.477211], [2.786051, 5.781411, 12.477175], [7.153108, -0.804064, 12.482878], [6.657837, 2.798608, 12.495816], [8.709061, 1.231516, 12.652692], [3.305702, 2.196997, 12.470853], [6.982442, 1.01291, 10.803301], [1.48502, 2.012446, 10.794248], [8.464559, 2.966183, 10.799586], [2.96753, 3.968752, 10.789162], [7.465819, -2.477193, 10.690968], [8.701426, 1.24809, 9.025628], [3.218613, 2.230073, 9.025665], [2.750699, 5.700778, 9.025579], [7.200233, -0.716895, 9.026048], [6.734905, 2.750485, 9.023564], [2.967225, 3.967004, 7.253668], [4.973418, 2.491236, 7.35156], [6.986648, 1.015446, 7.253206], [1.485932, 2.014791, 7.252675], [8.467826, 2.970588, 7.252291], [7.16289, -0.79496, 5.568147], [6.662978, 2.793103, 5.561786], [8.705659, 1.258626, 5.390666], [3.290009, 2.175439, 5.561179], [2.785585, 5.779099, 5.570095], [2.60094, -0.058373, 14.55975], [7.404652, 4.895836, 14.551508], [5.023537, -0.144239, 14.543949], [2.512234, 7.408075, 14.382722], [5.013141, 4.989496, 14.566458], [3.789624, 1.185921, 16.242322], [6.255589, -1.324003, 16.24788], [3.761719, 6.176255, 16.243159], [6.227029, 3.651959, 16.253279], [6.254432, 6.143231, 16.344803], [4.992961, 2.524034, -0.024902], [4.951048, 4.98382, -0.003017], [2.453986, 0.025336, -0.020562], [7.461001, 4.95939, 0.005461], [5.006837, 0.005408, -0.021919], [6.186898, 3.737524, 1.784654], [6.21498, 6.204728, 1.690957], [3.760571, 1.287835, 1.76507], [6.222056, -1.25061, 1.789419], [3.728424, 6.264361, 1.791511], [7.365686, 4.950076, 3.492603], [4.992116, -0.10729, 3.521643], [4.996885, 2.509937, 3.697318], [4.962506, 5.09607, 3.49953], [2.571682, 0.06338, 3.526656], [5.269731, 0.811049, 12.47991], [4.667358, 4.162932, 12.482665], [1.688029, 0.314946, 12.495617], [3.738698, -1.25475, 12.651647], [8.274716, 4.684477, 12.468305], [4.498328, 5.981449, 10.802957], [6.453465, 4.495354, 10.793867], [3.495515, 0.481916, 10.798977], [5.451297, -0.99793, 10.787978], [4.982231, 2.491113, 10.691745], [3.732085, -1.237955, 9.025588], [8.185507, 4.714237, 9.02756], [5.235948, 0.73491, 9.024629], [4.714856, 4.249199, 9.025924], [1.765951, 0.266908, 9.025323], [5.456348, -0.998781, 7.25878], [7.458198, -2.477941, 7.363654], [4.495263, 5.975398, 7.258786], [6.454508, 4.497409, 7.253177], [3.494835, 0.480801, 7.258027], [4.670996, 4.165448, 5.565093], [1.671218, 0.287459, 5.582794], [3.73055, -1.237321, 5.406145], [8.272531, 4.685108, 5.568363], [5.275904, 0.816586, 5.578283]]}}], "run_times": ["r²SCAN equation of state in the DFT code (1 atoms): 20 s on 16 vCPUs (Intel Xeon).", "vibrations with the learned potential PET-OMat (108 atoms): 93 s on 16 vCPUs (AMD EPYC).", "search for sites, and vibrations, with the learned potential PET-OMat, 4 runs (88 to 108 atoms): 104 to 240 s each on 16 vCPUs (AMD EPYC).", "r²SCAN relaxation, 2 runs (108 atoms): 507 to 1,101 s each on 16 vCPUs (AMD EPYC).", "search for the boundary's structure with the learned potential PET-OMat, 3 runs (88 to 100 atoms): 51 to 63 s each on 16 vCPUs (AMD EPYC).", "r²SCAN relaxation, 13 runs (88 to 100 atoms): 666 to 4,171 s each on 60 vCPUs (AMD EPYC, Intel Xeon)."]}